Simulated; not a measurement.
{"material": "Sn in Ru at 450 K", "family": "solutes at the grain boundaries of liners, plugs and other chip metals", "design": {"metal": "Ru", "solute": "Sn", "kelvin": 450}, "subject": "A solute's segregation to high-angle grain boundaries of a metal", "method": "The DFT code: r²SCAN with PAW at 420 eV and Gaussian smearing of 0.2 eV, extrapolated to none, with spin where the host is Co, and a starting spin on solutes that may keep one. One solute lies in a crystal of 96 to 128 atoms, or at one of three high-angle boundaries in a periodic bicrystal of 80 to 112. The learned potential PET-OMat (or PET-MAD, for Ti, and for O and F in Co, Mo and W) picks up to four sites at each, and DFT relaxes them. The boundaries' widths, the harmonic vibrations and the thermal expansion come from such a potential. White and Coghlan's isotherm combines the sites. Each energy is corrected, from DFT's stress, for the strain that the cell would release if the grain could swell or the boundary widen. The boundary's stiffness is the potential's.", "check_against_measurements": {"summary": "No usable free energy of one solute was found measured in any of these metals, so the checks are on others. On fourteen pairs in Cu, Ni, Al, Pt and Nb, the change between two solutes was 0.28 eV off, against 0.46 for predicting no change, and on ten in Fe it was 0.55 against 0.35, mostly since P and S were 1.1 and 0.7 eV too strong, with nearly every large change in the right direction. The measured values were about 0.6 of ours, so the error grows with the strength. Four pairs in hcp metals were checked, which is too few for a verdict. Ca and Y in Mg (−0.37 and −0.25 eV) were near the −0.32 and −0.27 that we derived from single boundaries' profiles (Mouhib 2024, whose own value from the peak is about −0.16, and Robson 2016). Co and Cr in Zr were too strong by 1.2 and 0.5 eV, against tracer diffusion's −0.07 and 0 (Corvalán Moya 2007), and the cause is unchecked. In an as-grown Ru film, which needn't be at equilibrium, one impurity that segregates in our calculation wasn't enriched at the boundaries (Wang and co-workers). Nothing checks the deepest site or the added volume, and the clean boundaries' energies, which the reports print, failed a check against hot metals, by threefold in W and Mo.", "properties": {"free energy of segregation to the boundaries": {"bar": "unchecked", "least_change_taken_as_resolved": "0.7 eV"}}, "failed": {"a clean boundary's energy": "an error in a change of 0.60 in the logarithm, against a bar of 0.30 and 0.50 for predicting no change"}}, "limits": "Three ordered boundaries stand for a polycrystal's. The sites fill independently, so solutes neither attract nor repel one another, beyond their own images 5 to 10 Å away. Whether the solute would dissolve or precipitate isn't tested. A site is set aside if the boundary rebuilds around it and stays so without the solute. In the small cell one grain can slide about 1 Å towards a solute. Such sites are kept, and their number is rough. A solute with no preference comes out near −0.05 eV, since the sites that are counted can make several monolayers. The boundaries in Ti, hcp Co and Au include twins or other boundaries of low energy, since some that are more general rebuild in the potential. r²SCAN in the DFT code gives hcp Co a fault of −75 mJ/m², against a measured 27 (Korner 1983), and magnetises Pd, which is held nonmagnetic here. The causes are unchecked. A solute with spin starts from one state in each cell, and no lower one is sought. In test cells of non-magnetic metals, of which only Cu's had a grain boundary, other starts lowered none by more than 0.13 eV, except Co in Au (0.7 eV). At the twist boundaries of Ti and hcp Co, the k-mesh lacks some of the cell's symmetry along its long axis, which the DFT code may warn of. The effect wasn't measured.", "values": [{"property": "volume that one dissolved atom adds", "value": 5.986, "unit": "Å³"}, {"property": "free energy of segregation to the boundaries", "value": -0.703, "unit": "eV"}, {"property": "segregation energy at the deepest site that was calculated", "value": -0.978, "unit": "eV"}], "free_energy_of_segregation_eV_by_kelvin": {"400": -0.714, "500": -0.693, "600": -0.674, "700": -0.659, "800": -0.647, "900": -0.638}, "report": "Ru is hcp here, with a = 2.704 Å, c = 4.262 Å and a bulk modulus of 339 GPa.\nIn the grain, Sn (in place of one Ru, 12 neighbours at 2.72–2.76 Å and the next at 3.78) changes the volume by +5.99 Å³, or +44% of one Ru atom's. The learned potential PET-OMat relaxed that cell, and r²SCAN relaxed it further.\nThe energy to move one Sn from the grain to each site, without vibrations, so that a negative one attracts it. The learned potential PET-OMat picked and first relaxed these sites, and r²SCAN in the DFT code relaxed them further wherever its forces asked for that. A site's number names a place in that clean boundary, and is the same for every solute in this metal. Its count can take in other sites that are nearly alike.\n  Σ7(21-30) tilt, clean 1.90 J/m² at 0 K:\n    -0.98 eV, counted as 6.6 sites/nm² (in place of one Ru, 0.1 Å from site 2, 10 neighbours at 2.63–2.89 Å and the next at 3.53)\n    -0.31 eV, counted as 6.6 sites/nm² (in place of one Ru, 0.1 Å from site 3, 9 neighbours at 2.50–2.80 Å and the next at 3.21)\n  (11-22) twin, clean 0.77 J/m² at 0 K:\n    -0.48 eV, counted as 8.5 sites/nm² (in place of one Ru, 0.1 Å from site 3, with like sites only 2.65 Å apart, 12 neighbours at 2.67–2.82 Å and the next at 3.72)\n    -0.26 eV, counted as 16.9 sites/nm² (in place of one Ru, 0.0 Å from site 1, with like sites only 2.50 Å apart, 11 neighbours at 2.59–2.82 Å and the next at 3.64)\n    -0.10 eV, counted as 16.9 sites/nm² (in place of one Ru, 0.0 Å from site 2, with like sites only 2.65 Å apart, 12 neighbours at 2.70–2.80 Å and the next at 3.72)\n  Σ7(0001) twist, clean 1.19 J/m² at 0 K:\n    -0.81 eV, counted as 15.8 sites/nm² (in place of one Ru, with the grains slid, 10 neighbours at 2.55–2.83 Å and the next at 3.11)\nTo the three boundaries together, at 450 K and a quarter of a monolayer, the free energy of segregation is -0.70 eV. It would be -0.79 without the vibrations and thermal expansion, which are the learned potential's, on the structures that it relaxed.", "cells": [{"cell": "clean grain", "k_mesh": [5, 5, 5], "energy_eV": -565507.420461315, "stress_GPa": [[-0.1759, 0.0, -0.0], [0.0, -0.1759, -0.0], [-0.0, -0.0, -0.1115]], "total_site_moment_bohr_magnetons": 0.0, "start_made_by": "the ideal lattice", "start_angstrom": {"symbols": ["Ru", "Ru", "Ru", "Ru", "Ru", "Ru", "Ru", "Ru", "Ru", "Ru", "Ru", "Ru", "Ru", "Ru", "Ru", "Ru", "Ru", "Ru", "Ru", "Ru", "Ru", "Ru", "Ru", "Ru", "Ru", "Ru", "Ru", "Ru", "Ru", "Ru", "Ru", "Ru", "Ru", "Ru", "Ru", "Ru", "Ru", "Ru", "Ru", "Ru", "Ru", "Ru", "Ru", "Ru", "Ru", "Ru", "Ru", "Ru", "Ru", "Ru", "Ru", "Ru", "Ru", "Ru", "Ru", "Ru", "Ru", "Ru", "Ru", "Ru", "Ru", "Ru", "Ru", "Ru", "Ru", "Ru", "Ru", "Ru", "Ru", "Ru", "Ru", "Ru", "Ru", "Ru", "Ru", "Ru", "Ru", "Ru", "Ru", "Ru", "Ru", "Ru", "Ru", "Ru", "Ru", "Ru", "Ru", "Ru", "Ru", "Ru", "Ru", "Ru", "Ru", "Ru", "Ru", "Ru"], "cell": [[10.8148, 0.0, 0.0], [-5.4074, 9.365892, 0.0], [0.0, 0.0, 12.7848]], "positions": [[0.0, 0.0, 0.0], [0.0, 1.560982, 2.1308], [0.0, 0.0, 4.2616], [0.0, 1.560982, 6.3924], [0.0, 0.0, 8.5232], [0.0, 1.560982, 10.654], [-1.35185, 2.341473, 0.0], [-1.35185, 3.902455, 2.1308], [-1.35185, 2.341473, 4.2616], [-1.35185, 3.902455, 6.3924], [-1.35185, 2.341473, 8.5232], [-1.35185, 3.902455, 10.654], [-2.7037, 4.682946, 0.0], [-2.7037, 6.243928, 2.1308], [-2.7037, 4.682946, 4.2616], [-2.7037, 6.243928, 6.3924], [-2.7037, 4.682946, 8.5232], [-2.7037, 6.243928, 10.654], [-4.05555, 7.024419, 0.0], [-4.05555, 8.585401, 2.1308], [-4.05555, 7.024419, 4.2616], [-4.05555, 8.585401, 6.3924], [-4.05555, 7.024419, 8.5232], [-4.05555, 8.585401, 10.654], [2.7037, 0.0, 0.0], [2.7037, 1.560982, 2.1308], [2.7037, 0.0, 4.2616], [2.7037, 1.560982, 6.3924], [2.7037, 0.0, 8.5232], [2.7037, 1.560982, 10.654], [1.35185, 2.341473, 0.0], [1.35185, 3.902455, 2.1308], [1.35185, 2.341473, 4.2616], [1.35185, 3.902455, 6.3924], [1.35185, 2.341473, 8.5232], [1.35185, 3.902455, 10.654], [0.0, 4.682946, 0.0], [0.0, 6.243928, 2.1308], [0.0, 4.682946, 4.2616], [0.0, 6.243928, 6.3924], [0.0, 4.682946, 8.5232], [0.0, 6.243928, 10.654], [-1.35185, 7.024419, 0.0], [-1.35185, 8.585401, 2.1308], [-1.35185, 7.024419, 4.2616], [-1.35185, 8.585401, 6.3924], [-1.35185, 7.024419, 8.5232], [-1.35185, 8.585401, 10.654], [5.4074, 0.0, 0.0], [5.4074, 1.560982, 2.1308], [5.4074, 0.0, 4.2616], [5.4074, 1.560982, 6.3924], [5.4074, 0.0, 8.5232], [5.4074, 1.560982, 10.654], [4.05555, 2.341473, 0.0], [4.05555, 3.902455, 2.1308], [4.05555, 2.341473, 4.2616], [4.05555, 3.902455, 6.3924], [4.05555, 2.341473, 8.5232], [4.05555, 3.902455, 10.654], [2.7037, 4.682946, 0.0], [2.7037, 6.243928, 2.1308], [2.7037, 4.682946, 4.2616], [2.7037, 6.243928, 6.3924], [2.7037, 4.682946, 8.5232], [2.7037, 6.243928, 10.654], [1.35185, 7.024419, 0.0], [1.35185, 8.585401, 2.1308], [1.35185, 7.024419, 4.2616], [1.35185, 8.585401, 6.3924], [1.35185, 7.024419, 8.5232], [1.35185, 8.585401, 10.654], [8.1111, 0.0, 0.0], [8.1111, 1.560982, 2.1308], [8.1111, 0.0, 4.2616], [8.1111, 1.560982, 6.3924], [8.1111, 0.0, 8.5232], [8.1111, 1.560982, 10.654], [6.75925, 2.341473, 0.0], [6.75925, 3.902455, 2.1308], [6.75925, 2.341473, 4.2616], [6.75925, 3.902455, 6.3924], [6.75925, 2.341473, 8.5232], [6.75925, 3.902455, 10.654], [5.4074, 4.682946, 0.0], [5.4074, 6.243928, 2.1308], [5.4074, 4.682946, 4.2616], [5.4074, 6.243928, 6.3924], [5.4074, 4.682946, 8.5232], [5.4074, 6.243928, 10.654], [4.05555, 7.024419, 0.0], [4.05555, 8.585401, 2.1308], [4.05555, 7.024419, 4.2616], [4.05555, 8.585401, 6.3924], [4.05555, 7.024419, 8.5232], [4.05555, 8.585401, 10.654]]}, "relaxed_by_dft_angstrom": {"symbols": ["Ru", "Ru", "Ru", "Ru", "Ru", "Ru", "Ru", "Ru", "Ru", "Ru", "Ru", "Ru", "Ru", "Ru", "Ru", "Ru", "Ru", "Ru", "Ru", "Ru", "Ru", "Ru", "Ru", "Ru", "Ru", "Ru", "Ru", "Ru", "Ru", "Ru", "Ru", "Ru", "Ru", "Ru", "Ru", "Ru", "Ru", "Ru", "Ru", "Ru", "Ru", "Ru", "Ru", "Ru", "Ru", "Ru", "Ru", "Ru", "Ru", "Ru", "Ru", "Ru", "Ru", "Ru", "Ru", "Ru", "Ru", "Ru", "Ru", "Ru", "Ru", "Ru", "Ru", "Ru", "Ru", "Ru", "Ru", "Ru", "Ru", "Ru", "Ru", "Ru", "Ru", "Ru", "Ru", "Ru", "Ru", "Ru", "Ru", "Ru", "Ru", "Ru", "Ru", "Ru", "Ru", "Ru", "Ru", "Ru", "Ru", "Ru", "Ru", "Ru", "Ru", "Ru", "Ru", "Ru"], "cell": [[10.8148, 0.0, 0.0], [-5.4074, 9.365892, 0.0], [0.0, 0.0, 12.7848]], "positions": [[-0.0, -0.0, -0.0], [0.0, 1.560982, 2.1308], [-0.0, -0.0, 4.2616], [0.0, 1.560982, 6.3924], [-0.0, -0.0, 8.5232], [0.0, 1.560982, 10.654], [-1.35185, 2.341473, -0.0], [-1.35185, 3.902455, 2.1308], [-1.35185, 2.341473, 4.2616], [-1.35185, 3.902455, 6.3924], [-1.35185, 2.341473, 8.5232], [-1.35185, 3.902455, 10.654], [-2.7037, 4.682946, -0.0], [-2.7037, 6.243928, 2.1308], [-2.7037, 4.682946, 4.2616], [-2.7037, 6.243928, 6.3924], [-2.7037, 4.682946, 8.5232], [-2.7037, 6.243928, 10.654], [-4.05555, 7.024419, -0.0], [-4.05555, 8.585401, 2.1308], [-4.05555, 7.024419, 4.2616], [-4.05555, 8.585401, 6.3924], [-4.05555, 7.024419, 8.5232], [-4.05555, 8.585401, 10.654], [2.7037, -0.0, -0.0], [2.7037, 1.560982, 2.1308], [2.7037, -0.0, 4.2616], [2.7037, 1.560982, 6.3924], [2.7037, -0.0, 8.5232], [2.7037, 1.560982, 10.654], [1.35185, 2.341473, -0.0], [1.35185, 3.902455, 2.1308], [1.35185, 2.341473, 4.2616], [1.35185, 3.902455, 6.3924], [1.35185, 2.341473, 8.5232], [1.35185, 3.902455, 10.654], [-0.0, 4.682946, -0.0], [0.0, 6.243928, 2.1308], [-0.0, 4.682946, 4.2616], [0.0, 6.243928, 6.3924], [-0.0, 4.682946, 8.5232], [0.0, 6.243928, 10.654], [-1.35185, 7.024419, -0.0], [-1.35185, 8.585401, 2.1308], [-1.35185, 7.024419, 4.2616], [-1.35185, 8.585401, 6.3924], [-1.35185, 7.024419, 8.5232], [-1.35185, 8.585401, 10.654], [5.4074, -0.0, -0.0], [5.4074, 1.560982, 2.1308], [5.4074, -0.0, 4.2616], [5.4074, 1.560982, 6.3924], [5.4074, -0.0, 8.5232], [5.4074, 1.560982, 10.654], [4.05555, 2.341473, -0.0], [4.05555, 3.902455, 2.1308], [4.05555, 2.341473, 4.2616], [4.05555, 3.902455, 6.3924], [4.05555, 2.341473, 8.5232], [4.05555, 3.902455, 10.654], [2.7037, 4.682946, -0.0], [2.7037, 6.243928, 2.1308], [2.7037, 4.682946, 4.2616], [2.7037, 6.243928, 6.3924], [2.7037, 4.682946, 8.5232], [2.7037, 6.243928, 10.654], [1.35185, 7.024419, -0.0], [1.35185, 8.585401, 2.1308], [1.35185, 7.024419, 4.2616], [1.35185, 8.585401, 6.3924], [1.35185, 7.024419, 8.5232], [1.35185, 8.585401, 10.654], [8.1111, -0.0, -0.0], [8.1111, 1.560982, 2.1308], [8.1111, -0.0, 4.2616], [8.1111, 1.560982, 6.3924], [8.1111, -0.0, 8.5232], [8.1111, 1.560982, 10.654], [6.75925, 2.341473, -0.0], [6.75925, 3.902455, 2.1308], [6.75925, 2.341473, 4.2616], [6.75925, 3.902455, 6.3924], [6.75925, 2.341473, 8.5232], [6.75925, 3.902455, 10.654], [5.4074, 4.682946, -0.0], [5.4074, 6.243928, 2.1308], [5.4074, 4.682946, 4.2616], [5.4074, 6.243928, 6.3924], [5.4074, 4.682946, 8.5232], [5.4074, 6.243928, 10.654], [4.05555, 7.024419, -0.0], [4.05555, 8.585401, 2.1308], [4.05555, 7.024419, 4.2616], [4.05555, 8.585401, 6.3924], [4.05555, 7.024419, 8.5232], [4.05555, 8.585401, 10.654]]}}, {"cell": "grain with one Sn", "site": "in place of one Ru, 12 neighbours at 2.72–2.76 Å and the next at 3.78", "energy_from_the_grain_eV": 0.0, "k_mesh": [5, 5, 5], "energy_eV": -565654.6091178359, "stress_GPa": [[-1.5321, -0.0, -0.0], [-0.0, -1.5321, -0.0], [-0.0, -0.0, -2.0984]], "total_site_moment_bohr_magnetons": 0.0, "start_made_by": "relaxation in the learned potential PET-OMat", "start_angstrom": {"symbols": ["Sn", "Ru", "Ru", "Ru", "Ru", "Ru", "Ru", "Ru", "Ru", "Ru", "Ru", "Ru", "Ru", "Ru", "Ru", "Ru", "Ru", "Ru", "Ru", "Ru", "Ru", "Ru", "Ru", "Ru", "Ru", "Ru", "Ru", "Ru", "Ru", "Ru", "Ru", "Ru", "Ru", "Ru", "Ru", "Ru", "Ru", "Ru", "Ru", "Ru", "Ru", "Ru", "Ru", "Ru", "Ru", "Ru", "Ru", "Ru", "Ru", "Ru", "Ru", "Ru", "Ru", "Ru", "Ru", "Ru", "Ru", "Ru", "Ru", "Ru", "Ru", "Ru", "Ru", "Ru", "Ru", "Ru", "Ru", "Ru", "Ru", "Ru", "Ru", "Ru", "Ru", "Ru", "Ru", "Ru", "Ru", "Ru", "Ru", "Ru", "Ru", "Ru", "Ru", "Ru", "Ru", "Ru", "Ru", "Ru", "Ru", "Ru", "Ru", "Ru", "Ru", "Ru", "Ru", "Ru"], "cell": [[10.8148, 0.0, 0.0], [-5.4074, 9.365892, 0.0], [0.0, 0.0, 12.7848]], "positions": [[0.000944, 0.003896, 0.004883], [0.000944, 1.599874, 2.199349], [0.000944, 0.003896, 4.26214], [0.000944, 1.562802, 6.397283], [0.000944, 0.003896, 8.532426], [0.000944, 1.599874, 10.595217], [-1.391532, 2.392808, 0.004883], [-1.352402, 3.909155, 2.146249], [-1.359154, 2.351355, 4.281203], [-1.351024, 3.910773, 6.397283], [-1.359154, 2.351355, 8.513363], [-1.352402, 3.909155, 10.648317], [-2.694211, 4.691776, 0.004883], [-2.701076, 6.245127, 2.146249], [-2.703101, 4.686643, 4.269398], [-2.698985, 6.245511, 6.397283], [-2.703101, 4.686643, 8.525168], [-2.701076, 6.245127, 10.648317], [-4.033836, 6.969413, 0.004883], [-4.024299, 8.5718, 2.199349], [-4.053547, 7.018179, 4.281203], [-4.056404, 8.590335, 6.397283], [-4.053547, 7.018179, 8.513363], [-4.024299, 8.5718, 10.595217], [2.76604, 0.01536, 0.004883], [2.702473, 1.563625, 2.140567], [2.713952, 0.008047, 4.281203], [2.706223, 1.56579, 6.397283], [2.713952, 0.008047, 8.513363], [2.702473, 1.563625, 10.653999], [1.39342, 2.392808, 0.004883], [1.354291, 3.909155, 2.146249], [1.361043, 2.351355, 4.281203], [1.352912, 3.910773, 6.397283], [1.361043, 2.351355, 8.513363], [1.354291, 3.909155, 10.648317], [0.000944, 4.680724, 0.004883], [0.000944, 6.247824, 2.135184], [0.000944, 4.690307, 4.268172], [0.000944, 6.247824, 6.397283], [0.000944, 4.690307, 8.526394], [0.000944, 6.247824, 10.659382], [-1.356205, 7.031375, 0.004883], [-1.34773, 8.589192, 2.146249], [-1.347906, 7.026583, 4.268172], [-1.347017, 8.587189, 6.397283], [-1.347906, 7.026583, 8.526394], [-1.34773, 8.589192, 10.648317], [5.408344, -0.005971, 0.004883], [5.408344, 1.565747, 2.139002], [5.408344, 0.004295, 4.269398], [5.408344, 1.566966, 6.397283], [5.408344, 0.004295, 8.525168], [5.408344, 1.565747, 10.655564], [4.054602, 2.344277, 0.004883], [4.057246, 3.905917, 2.139002], [4.055277, 2.344667, 4.266668], [4.058302, 3.905307, 6.397283], [4.055277, 2.344667, 8.527898], [4.057246, 3.905917, 10.655564], [2.696099, 4.691776, 0.004883], [2.702964, 6.245127, 2.146249], [2.704989, 4.686643, 4.269398], [2.700874, 6.245511, 6.397283], [2.704989, 4.686643, 8.525168], [2.702964, 6.245127, 10.648317], [1.358093, 7.031375, 0.004883], [1.349618, 8.589192, 2.146249], [1.349794, 7.026583, 4.268172], [1.348906, 8.587189, 6.397283], [1.349794, 7.026583, 8.526394], [1.349618, 8.589192, 10.648317], [8.050648, 0.01536, 0.004883], [8.114215, 1.563625, 2.140567], [8.102737, 0.008047, 4.281203], [8.110466, 1.56579, 6.397283], [8.102737, 0.008047, 8.513363], [8.114215, 1.563625, 10.653999], [6.762086, 2.344277, 0.004883], [6.759442, 3.905917, 2.139002], [6.761412, 2.344667, 4.266668], [6.758386, 3.905307, 6.397283], [6.761412, 2.344667, 8.527898], [6.759442, 3.905917, 10.655564], [5.408344, 4.689027, 0.004883], [5.408344, 6.250331, 2.140567], [5.408344, 4.688248, 4.266668], [5.408344, 6.246002, 6.397283], [5.408344, 4.688248, 8.527898], [5.408344, 6.250331, 10.653999], [4.035724, 6.969413, 0.004883], [4.026187, 8.5718, 2.199349], [4.055435, 7.018179, 4.281203], [4.058292, 8.590335, 6.397283], [4.055435, 7.018179, 8.513363], [4.026187, 8.5718, 10.595217]]}, "relaxed_by_dft_angstrom": {"symbols": ["Sn", "Ru", "Ru", "Ru", "Ru", "Ru", "Ru", "Ru", "Ru", "Ru", "Ru", "Ru", "Ru", "Ru", "Ru", "Ru", "Ru", "Ru", "Ru", "Ru", "Ru", "Ru", "Ru", "Ru", "Ru", "Ru", "Ru", "Ru", "Ru", "Ru", "Ru", "Ru", "Ru", "Ru", "Ru", "Ru", "Ru", "Ru", "Ru", "Ru", "Ru", "Ru", "Ru", "Ru", "Ru", "Ru", "Ru", "Ru", "Ru", "Ru", "Ru", "Ru", "Ru", "Ru", "Ru", "Ru", "Ru", "Ru", "Ru", "Ru", "Ru", "Ru", "Ru", "Ru", "Ru", "Ru", "Ru", "Ru", "Ru", "Ru", "Ru", "Ru", "Ru", "Ru", "Ru", "Ru", "Ru", "Ru", "Ru", "Ru", "Ru", "Ru", "Ru", "Ru", "Ru", "Ru", "Ru", "Ru", "Ru", "Ru", "Ru", "Ru", "Ru", "Ru", "Ru", "Ru"], "cell": [[10.8148, 0.0, 0.0], [-5.4074, 9.365892, 0.0], [0.0, 0.0, 12.7848]], "positions": [[0.000944, 0.003896, 0.004883], [0.000944, 1.600126, 2.203256], [0.000944, 0.003896, 4.267347], [0.000944, 1.566031, 6.397283], [0.000944, 0.003896, 8.527219], [0.000944, 1.600126, 10.59131], [-1.389479, 2.392391, 0.004883], [-1.353791, 3.907359, 2.145452], [-1.361426, 2.352826, 4.280232], [-1.352488, 3.910667, 6.397283], [-1.361426, 2.352826, 8.514334], [-1.353791, 3.907359, 10.649114], [-2.69615, 4.690656, 0.004883], [-2.703326, 6.244822, 2.145452], [-2.70376, 4.686262, 4.270584], [-2.69981, 6.244297, 6.397283], [-2.70376, 4.686262, 8.523982], [-2.703326, 6.244822, 10.649114], [-4.033171, 6.971399, 0.004883], [-4.024081, 8.571674, 2.203256], [-4.053409, 7.015477, 4.280232], [-4.053608, 8.588721, 6.397283], [-4.053409, 7.015477, 8.514334], [-4.024081, 8.571674, 10.59131], [2.764652, 0.013791, 0.004883], [2.704287, 1.564672, 2.1396], [2.716361, 0.009279, 4.280232], [2.706125, 1.565733, 6.397283], [2.716361, 0.009279, 8.514334], [2.704287, 1.564672, 10.654966], [1.391368, 2.392391, 0.004883], [1.355679, 3.907359, 2.145452], [1.363314, 2.352826, 4.280232], [1.354376, 3.910667, 6.397283], [1.363314, 2.352826, 8.514334], [1.355679, 3.907359, 10.649114], [0.000944, 4.676825, 0.004883], [0.000944, 6.247824, 2.13411], [0.000944, 4.688842, 4.264822], [0.000944, 6.247824, 6.397283], [0.000944, 4.688842, 8.529744], [0.000944, 6.247824, 10.660456], [-1.359581, 7.033324, 0.004883], [-1.348591, 8.591292, 2.145452], [-1.349174, 7.027316, 4.264822], [-1.346378, 8.58851, 6.397283], [-1.349174, 7.027316, 8.529744], [-1.348591, 8.591292, 10.649114], [5.408344, -0.003732, 0.004883], [5.408344, 1.564736, 2.138], [5.408344, 0.005056, 4.270584], [5.408344, 1.566904, 6.397283], [5.408344, 0.005056, 8.523982], [5.408344, 1.564736, 10.656566], [4.051145, 2.342281, 0.004883], [4.05637, 3.906423, 2.138], [4.054038, 2.343951, 4.264685], [4.058249, 3.905338, 6.397283], [4.054038, 2.343951, 8.529881], [4.05637, 3.906423, 10.656566], [2.698038, 4.690656, 0.004883], [2.705214, 6.244822, 2.145452], [2.705649, 4.686262, 4.270584], [2.701698, 6.244297, 6.397283], [2.705649, 4.686262, 8.523982], [2.705214, 6.244822, 10.649114], [1.361469, 7.033324, 0.004883], [1.350479, 8.591292, 2.145452], [1.351063, 7.027316, 4.264822], [1.348266, 8.58851, 6.397283], [1.351063, 7.027316, 8.529744], [1.350479, 8.591292, 10.649114], [8.052036, 0.013791, 0.004883], [8.112401, 1.564672, 2.1396], [8.100327, 0.009279, 4.280232], [8.110564, 1.565733, 6.397283], [8.100327, 0.009279, 8.514334], [8.112401, 1.564672, 10.654966], [6.765543, 2.342281, 0.004883], [6.760318, 3.906423, 2.138], [6.762651, 2.343951, 4.264685], [6.75844, 3.905338, 6.397283], [6.762651, 2.343951, 8.529881], [6.760318, 3.906423, 10.656566], [5.408344, 4.693019, 0.004883], [5.408344, 6.248236, 2.1396], [5.408344, 4.689679, 4.264685], [5.408344, 6.246115, 6.397283], [5.408344, 4.689679, 8.529881], [5.408344, 6.248236, 10.654966], [4.035059, 6.971399, 0.004883], [4.025969, 8.571674, 2.203256], [4.055297, 7.015477, 4.280232], [4.055496, 8.588721, 6.397283], [4.055297, 7.015477, 8.514334], [4.025969, 8.571674, 10.59131]]}}, {"cell": "clean Σ7(21-30) tilt boundary", "k_mesh": [4, 5, 2], "energy_eV": -518367.3519199305, "stress_GPa": [[-1.9468, 0.0, -0.1943], [0.0, -1.3993, 0.0], [-0.1943, 0.0, 0.2941]], "total_site_moment_bohr_magnetons": 0.0, "start_made_by": "relaxation in the learned potential PET-OMat", "start_angstrom": {"symbols": ["Ru", "Ru", "Ru", "Ru", "Ru", "Ru", "Ru", "Ru", "Ru", "Ru", "Ru", "Ru", "Ru", "Ru", "Ru", "Ru", "Ru", "Ru", "Ru", "Ru", "Ru", "Ru", "Ru", "Ru", "Ru", "Ru", "Ru", "Ru", "Ru", "Ru", "Ru", "Ru", "Ru", "Ru", "Ru", "Ru", "Ru", "Ru", "Ru", "Ru", "Ru", "Ru", "Ru", "Ru", "Ru", "Ru", "Ru", "Ru", "Ru", "Ru", "Ru", "Ru", "Ru", "Ru", "Ru", "Ru", "Ru", "Ru", "Ru", "Ru", "Ru", "Ru", "Ru", "Ru", "Ru", "Ru", "Ru", "Ru", "Ru", "Ru", "Ru", "Ru", "Ru", "Ru", "Ru", "Ru", "Ru", "Ru", "Ru", "Ru", "Ru", "Ru", "Ru", "Ru", "Ru", "Ru", "Ru", "Ru"], "cell": [[8.5232, 0.0, 0.0], [0.0, 7.153318, 0.0], [1.70464, 0.0, 19.963102]], "positions": [[2.776011, 2.467743, 15.39918], [4.81435, 0.773659, 15.719902], [2.808859, 4.809463, 16.422258], [4.910156, 3.308868, 16.615351], [2.728512, 0.270566, 17.133561], [4.891483, 5.930057, 17.470215], [2.756211, 2.788362, 18.078582], [4.881137, 1.284975, 18.338855], [2.767071, 5.379304, 18.95498], [4.892705, 3.832356, 19.229319], [2.755168, 0.773532, 19.828741], [3.191268, 6.391709, 0.158224], [1.053731, 3.332886, 0.757645], [3.179365, 1.785938, 1.031984], [1.065299, 5.880266, 1.648109], [3.190225, 4.376879, 1.908382], [1.054953, 1.235184, 2.516749], [3.217925, 6.894676, 2.853404], [1.03628, 3.856374, 3.371614], [3.137577, 2.355778, 3.564706], [1.132086, 6.391582, 4.267062], [3.170425, 4.697498, 4.587784], [1.891945, 6.044402, 14.569336], [4.115206, 4.350318, 14.248614], [1.859097, 1.232805, 13.546257], [4.0194, 6.885527, 13.353165], [1.939445, 3.847225, 12.834955], [4.038073, 2.353398, 12.4983], [1.911745, 6.365021, 11.889934], [4.048419, 4.861634, 11.62966], [1.900885, 1.802645, 11.013536], [4.036851, 0.255697, 10.739197], [1.912788, 4.350191, 10.139775], [4.033648, 2.81505, 9.847189], [1.909585, 6.909545, 9.247768], [4.045551, 5.362597, 8.973429], [1.898017, 2.303607, 8.357304], [4.034691, 0.800221, 8.097031], [1.908363, 4.811843, 7.488664], [4.006992, 3.318017, 7.15201], [1.927036, 0.279715, 6.6338], [4.087339, 5.932437, 6.440707], [1.83123, 2.814923, 5.738351], [4.054491, 1.120839, 5.417629], [7.037611, 2.467743, 15.39918], [9.07595, 0.773659, 15.719902], [7.070459, 4.809463, 16.422258], [9.171756, 3.308868, 16.615351], [6.990112, 0.270566, 17.133561], [9.153083, 5.930057, 17.470215], [7.017811, 2.788362, 18.078582], [9.142737, 1.284975, 18.338855], [7.028671, 5.379304, 18.95498], [9.154305, 3.832356, 19.229319], [7.016768, 0.773532, 19.828741], [7.452868, 6.391709, 0.158224], [5.315331, 3.332886, 0.757645], [7.440965, 1.785938, 1.031984], [5.326899, 5.880266, 1.648109], [7.451825, 4.376879, 1.908382], [5.316553, 1.235184, 2.516749], [7.479525, 6.894676, 2.853404], [5.29788, 3.856374, 3.371614], [7.399177, 2.355778, 3.564706], [5.393686, 6.391582, 4.267062], [7.432025, 4.697498, 4.587784], [6.153545, 6.044402, 14.569336], [8.376806, 4.350318, 14.248614], [6.120697, 1.232805, 13.546257], [8.281, 6.885527, 13.353165], [6.201045, 3.847225, 12.834955], [8.299673, 2.353398, 12.4983], [6.173345, 6.365021, 11.889934], [8.310019, 4.861634, 11.62966], [6.162485, 1.802645, 11.013536], [8.298451, 0.255697, 10.739197], [6.174388, 4.350191, 10.139775], [8.295248, 2.81505, 9.847189], [6.171185, 6.909545, 9.247768], [8.307151, 5.362597, 8.973429], [6.159617, 2.303607, 8.357304], [8.296291, 0.800221, 8.097031], [6.169963, 4.811843, 7.488664], [8.268592, 3.318017, 7.15201], [6.188636, 0.279715, 6.6338], [8.348939, 5.932437, 6.440707], [6.09283, 2.814923, 5.738351], [8.316091, 1.120839, 5.417629]]}, "relaxed_by_dft_angstrom": {"symbols": ["Ru", "Ru", "Ru", "Ru", "Ru", "Ru", "Ru", "Ru", "Ru", "Ru", "Ru", "Ru", "Ru", "Ru", "Ru", "Ru", "Ru", "Ru", "Ru", "Ru", "Ru", "Ru", "Ru", "Ru", "Ru", "Ru", "Ru", "Ru", "Ru", "Ru", "Ru", "Ru", "Ru", "Ru", "Ru", "Ru", "Ru", "Ru", "Ru", "Ru", "Ru", "Ru", "Ru", "Ru", "Ru", "Ru", "Ru", "Ru", "Ru", "Ru", "Ru", "Ru", "Ru", "Ru", "Ru", "Ru", "Ru", "Ru", "Ru", "Ru", "Ru", "Ru", "Ru", "Ru", "Ru", "Ru", "Ru", "Ru", "Ru", "Ru", "Ru", "Ru", "Ru", "Ru", "Ru", "Ru", "Ru", "Ru", "Ru", "Ru", "Ru", "Ru", "Ru", "Ru", "Ru", "Ru", "Ru", "Ru"], "cell": [[8.5232, 0.0, 0.0], [0.0, 7.153318, 0.0], [1.70464, 0.0, 19.963102]], "positions": [[2.792939, 2.470579, 15.385663], [4.820038, 0.774963, 15.722525], [2.79721, 4.809615, 16.422747], [4.915034, 3.316141, 16.624051], [2.727698, 0.266132, 17.116726], [4.895806, 5.927528, 17.459346], [2.752251, 2.7919, 18.072593], [4.882865, 1.288611, 18.333454], [2.772863, 5.387952, 18.953972], [4.893718, 3.840813, 19.221853], [2.755332, 0.76991, 19.826138], [3.191104, 6.395331, 0.160826], [1.052719, 3.324428, 0.765111], [3.173573, 1.777289, 1.032992], [1.063571, 5.87663, 1.65351], [3.194185, 4.373341, 1.914371], [1.05063, 1.237713, 2.527618], [3.218738, 6.89911, 2.870238], [1.031402, 3.849101, 3.362913], [3.149226, 2.355627, 3.564217], [1.126398, 6.390279, 4.264439], [3.153497, 4.694662, 4.601301], [1.875017, 6.047238, 14.582852], [4.109518, 4.351622, 14.24599], [1.870746, 1.232956, 13.545768], [4.014522, 6.8928, 13.344464], [1.940258, 3.842791, 12.851789], [4.03375, 2.350869, 12.509169], [1.915705, 6.368559, 11.895922], [4.046691, 4.86527, 11.635061], [1.895093, 1.811293, 11.014543], [4.035839, 0.264154, 10.746662], [1.912624, 4.346569, 10.142377], [4.033812, 2.818672, 9.844587], [1.910598, 6.901087, 9.240302], [4.051343, 5.353948, 8.972421], [1.899745, 2.299971, 8.351903], [4.030731, 0.796682, 8.091042], [1.912686, 4.814372, 7.477795], [4.006178, 3.322451, 7.135175], [1.931914, 0.272442, 6.6425], [4.07569, 5.932286, 6.441196], [1.836918, 2.81362, 5.740974], [4.071419, 1.118003, 5.404112], [7.054539, 2.470579, 15.385663], [9.081638, 0.774963, 15.722525], [7.05881, 4.809615, 16.422747], [9.176634, 3.316141, 16.624051], [6.989298, 0.266132, 17.116726], [9.157406, 5.927528, 17.459346], [7.013851, 2.7919, 18.072593], [9.144465, 1.288611, 18.333454], [7.034463, 5.387952, 18.953972], [9.155318, 3.840813, 19.221853], [7.016932, 0.76991, 19.826138], [7.452704, 6.395331, 0.160826], [5.314319, 3.324428, 0.765111], [7.435173, 1.777289, 1.032992], [5.325171, 5.87663, 1.65351], [7.455785, 4.373341, 1.914371], [5.31223, 1.237713, 2.527618], [7.480338, 6.89911, 2.870238], [5.293002, 3.849101, 3.362913], [7.410826, 2.355627, 3.564217], [5.387998, 6.390279, 4.264439], [7.415097, 4.694662, 4.601301], [6.136617, 6.047238, 14.582852], [8.371118, 4.351622, 14.24599], [6.132346, 1.232956, 13.545768], [8.276122, 6.8928, 13.344464], [6.201858, 3.842791, 12.851789], [8.29535, 2.350869, 12.509169], [6.177305, 6.368559, 11.895922], [8.308291, 4.86527, 11.635061], [6.156693, 1.811293, 11.014543], [8.297439, 0.264154, 10.746662], [6.174224, 4.346569, 10.142377], [8.295412, 2.818672, 9.844587], [6.172198, 6.901087, 9.240302], [8.312943, 5.353948, 8.972421], [6.161345, 2.299971, 8.351903], [8.292331, 0.796682, 8.091042], [6.174286, 4.814372, 7.477795], [8.267778, 3.322451, 7.135175], [6.193514, 0.272442, 6.6425], [8.33729, 5.932286, 6.441196], [6.098518, 2.81362, 5.740974], [8.333019, 1.118003, 5.404112]]}}, {"cell": "Σ7(21-30) tilt boundary with one Sn", "site": "in place of one Ru, 0.1 Å from site 2, 10 neighbours at 2.63–2.89 Å and the next at 3.53", "energy_from_the_grain_eV": -0.978, "k_mesh": [4, 5, 2], "energy_eV": -518515.50790026237, "stress_GPa": [[-3.3686, -0.1001, 0.3075], [-0.1001, -2.5383, 0.3213], [0.3075, 0.3213, -1.7502]], "total_site_moment_bohr_magnetons": 0.0, "start_made_by": "relaxation in the learned potential PET-OMat", "start_angstrom": {"symbols": ["Ru", "Ru", "Ru", "Ru", "Ru", "Ru", "Ru", "Ru", "Ru", "Ru", "Ru", "Ru", "Ru", "Ru", "Ru", "Ru", "Ru", "Ru", "Ru", "Ru", "Ru", "Ru", "Ru", "Ru", "Ru", "Ru", "Ru", "Ru", "Ru", "Ru", "Ru", "Ru", "Ru", "Ru", "Ru", "Ru", "Ru", "Ru", "Ru", "Ru", "Ru", "Ru", "Sn", "Ru", "Ru", "Ru", "Ru", "Ru", "Ru", "Ru", "Ru", "Ru", "Ru", "Ru", "Ru", "Ru", "Ru", "Ru", "Ru", "Ru", "Ru", "Ru", "Ru", "Ru", "Ru", "Ru", "Ru", "Ru", "Ru", "Ru", "Ru", "Ru", "Ru", "Ru", "Ru", "Ru", "Ru", "Ru", "Ru", "Ru", "Ru", "Ru", "Ru", "Ru", "Ru", "Ru", "Ru", "Ru"], "cell": [[8.5232, 0.0, 0.0], [0.0, 7.153318, 0.0], [1.70464, 0.0, 19.963102]], "positions": [[2.805694, 2.481334, 15.380546], [4.827255, 0.793405, 15.725753], [2.816333, 4.821762, 16.425526], [4.930606, 3.33171, 16.618804], [2.741866, 0.282738, 17.114536], [4.914069, 5.946177, 17.452555], [2.769234, 2.809613, 18.060727], [4.901084, 1.309198, 18.326565], [2.791673, 5.410642, 18.944281], [4.914881, 3.861471, 19.20845], [2.777423, 0.794144, 19.817495], [3.211396, 6.421215, 0.150152], [1.073908, 3.347904, 0.739403], [3.199867, 1.803496, 1.021506], [1.08316, 5.905659, 1.632696], [3.21872, 4.399232, 1.884454], [1.080552, 1.263734, 2.50656], [3.234541, 6.924114, 2.869852], [1.044614, 3.893566, 3.287213], [3.236971, 2.381654, 3.541643], [1.114756, 6.42388, 4.256508], [3.189916, 4.804828, 4.560698], [1.858089, 6.041568, 14.600782], [4.105751, 4.355774, 14.252067], [1.863895, 1.219552, 13.558341], [4.000584, 6.885617, 13.363279], [1.929909, 3.830258, 12.875471], [4.020596, 2.338785, 12.536123], [1.902197, 6.355709, 11.919891], [4.032065, 4.85072, 11.65638], [1.87956, 1.806583, 11.028879], [4.020073, 0.250773, 10.770148], [1.896558, 4.324704, 10.165641], [4.023867, 2.80134, 9.870567], [1.890883, 6.865623, 9.266295], [4.044076, 5.339001, 9.009117], [1.885926, 2.256634, 8.428238], [4.009043, 0.771404, 8.105558], [1.904614, 4.856889, 7.535753], [4.016147, 3.308971, 7.177076], [1.899844, 0.20197, 6.663567], [4.087926, 5.890507, 6.46753], [1.730645, 2.774931, 5.683448], [4.067151, 1.078693, 5.385837], [7.066927, 2.479787, 15.382652], [9.09023, 0.793269, 15.725813], [7.077146, 4.82087, 16.425938], [9.192004, 3.331461, 16.617814], [7.003724, 0.282049, 17.112837], [9.175042, 5.945631, 17.450751], [7.030971, 2.80824, 18.062413], [9.162543, 1.308915, 18.327538], [7.052906, 5.409735, 18.946103], [9.173817, 3.861079, 19.207491], [7.03697, 0.791123, 19.815431], [7.471454, 6.419021, 0.148155], [5.337628, 3.343968, 0.74945], [7.458321, 1.800982, 1.020939], [5.346239, 5.903426, 1.640799], [7.467673, 4.398429, 1.883751], [5.349829, 1.253106, 2.504393], [7.497849, 6.922069, 2.854402], [5.322427, 3.881774, 3.346052], [7.434236, 2.377772, 3.560406], [5.408983, 6.415479, 4.268092], [7.432114, 4.71237, 4.575574], [6.119337, 6.042907, 14.60223], [8.366818, 4.355087, 14.252707], [6.124583, 1.22154, 13.559787], [8.262875, 6.884882, 13.364608], [6.191909, 3.829391, 12.874981], [8.284074, 2.338152, 12.537396], [6.163565, 6.354414, 11.921903], [8.295297, 4.850657, 11.656148], [6.140301, 1.797812, 11.039098], [8.281399, 0.250889, 10.774781], [6.15678, 4.327982, 10.176359], [8.273207, 2.796941, 9.8705], [6.153663, 6.887725, 9.272061], [8.287555, 5.336662, 9.005818], [6.131473, 2.266063, 8.384258], [8.274335, 0.774177, 8.116322], [6.150542, 4.80264, 7.520425], [8.196575, 3.312769, 7.205051], [6.159941, 0.239326, 6.68613], [8.305314, 5.885111, 6.467568], [6.0842, 2.820581, 5.744178], [8.208221, 1.049604, 5.430613]]}, "relaxed_by_dft_angstrom": {"symbols": ["Ru", "Ru", "Ru", "Ru", "Ru", "Ru", "Ru", "Ru", "Ru", "Ru", "Ru", "Ru", "Ru", "Ru", "Ru", "Ru", "Ru", "Ru", "Ru", "Ru", "Ru", "Ru", "Ru", "Ru", "Ru", "Ru", "Ru", "Ru", "Ru", "Ru", "Ru", "Ru", "Ru", "Ru", "Ru", "Ru", "Ru", "Ru", "Ru", "Ru", "Ru", "Ru", "Sn", "Ru", "Ru", "Ru", "Ru", "Ru", "Ru", "Ru", "Ru", "Ru", "Ru", "Ru", "Ru", "Ru", "Ru", "Ru", "Ru", "Ru", "Ru", "Ru", "Ru", "Ru", "Ru", "Ru", "Ru", "Ru", "Ru", "Ru", "Ru", "Ru", "Ru", "Ru", "Ru", "Ru", "Ru", "Ru", "Ru", "Ru", "Ru", "Ru", "Ru", "Ru", "Ru", "Ru", "Ru", "Ru"], "cell": [[8.5232, 0.0, 0.0], [0.0, 7.153318, 0.0], [1.70464, 0.0, 19.963102]], "positions": [[2.806454, 2.476693, 15.381591], [4.832118, 0.792793, 15.726382], [2.82272, 4.818374, 16.426628], [4.933556, 3.328362, 16.614892], [2.744408, 0.275855, 17.109184], [4.917707, 5.942565, 17.447626], [2.774754, 2.80536, 18.059691], [4.905339, 1.303876, 18.321882], [2.798134, 5.409238, 18.943283], [4.91924, 3.858201, 19.207603], [2.782253, 0.791645, 19.81799], [3.219734, 6.41554, 0.148977], [1.08246, 3.340122, 0.736658], [3.207442, 1.799951, 1.018471], [1.088578, 5.893689, 1.631314], [3.225496, 4.397533, 1.886937], [1.092338, 1.250875, 2.483478], [3.236508, 6.91579, 2.857021], [1.051643, 3.881732, 3.289169], [3.230304, 2.37088, 3.531893], [1.123193, 6.418184, 4.258894], [3.201718, 4.787992, 4.570793], [1.858534, 6.041522, 14.600319], [4.10416, 4.360527, 14.253438], [1.854487, 1.222475, 13.557386], [3.999325, 6.888156, 13.366332], [1.927985, 3.833091, 12.876838], [4.017178, 2.344004, 12.544635], [1.898668, 6.359813, 11.921492], [4.024499, 4.857663, 11.657266], [1.873579, 1.81065, 11.032134], [4.016123, 0.256567, 10.772076], [1.892112, 4.327223, 10.160765], [4.016581, 2.801305, 9.870937], [1.889715, 6.876946, 9.25991], [4.036407, 5.354319, 9.008922], [1.87108, 2.268557, 8.43107], [4.007151, 0.781772, 8.110989], [1.902101, 4.850163, 7.537647], [4.021419, 3.31089, 7.191449], [1.888049, 0.218905, 6.651509], [4.080416, 5.907288, 6.464808], [1.712415, 2.766684, 5.680578], [4.056901, 1.097096, 5.394705], [7.067175, 2.477936, 15.383678], [9.093167, 0.794118, 15.725052], [7.083487, 4.819862, 16.427577], [9.193855, 3.327488, 16.614903], [7.00926, 0.277533, 17.111396], [9.17917, 5.941048, 17.446076], [7.035194, 2.80428, 18.063639], [9.167813, 1.30435, 18.324095], [7.059901, 5.407283, 18.945874], [9.17965, 3.855223, 19.205183], [7.040761, 0.786007, 19.813302], [7.479711, 6.413471, 0.148456], [5.344814, 3.339037, 0.747741], [7.462484, 1.796868, 1.016446], [5.352704, 5.896417, 1.641733], [7.472991, 4.391142, 1.880977], [5.357025, 1.245461, 2.493832], [7.499796, 6.916326, 2.848246], [5.333606, 3.872124, 3.34468], [7.448508, 2.36408, 3.554385], [5.408252, 6.420111, 4.269389], [7.457404, 4.712096, 4.561616], [6.120231, 6.040933, 14.601691], [8.366394, 4.358272, 14.253093], [6.119646, 1.222721, 13.561508], [8.262259, 6.885212, 13.366256], [6.18874, 3.833635, 12.877907], [8.278718, 2.344218, 12.540576], [6.161067, 6.355711, 11.920774], [8.291754, 4.856178, 11.656015], [6.132982, 1.803972, 11.046787], [8.279393, 0.258989, 10.7783], [6.151059, 4.332467, 10.176216], [8.26748, 2.799053, 9.875562], [6.149794, 6.896593, 9.276749], [8.285012, 5.344811, 9.004796], [6.118747, 2.269312, 8.392011], [8.273364, 0.778936, 8.124271], [6.138592, 4.811457, 7.535123], [8.183788, 3.322664, 7.22328], [6.149398, 0.248773, 6.690999], [8.304104, 5.878639, 6.471058], [6.084004, 2.849766, 5.746983], [8.170675, 1.037909, 5.431834]]}}, {"cell": "Σ7(21-30) tilt boundary with one Sn", "site": "in place of one Ru, 0.1 Å from site 3, 9 neighbours at 2.50–2.80 Å and the next at 3.21", "energy_from_the_grain_eV": -0.308, "k_mesh": [4, 5, 2], "energy_eV": -518514.82010124123, "stress_GPa": [[-3.6094, 0.0862, -0.4684], [0.0862, -2.6801, 0.0913], [-0.4684, 0.0913, -2.1727]], "total_site_moment_bohr_magnetons": 0.0, "start_made_by": "relaxation in the learned potential PET-OMat", "start_angstrom": {"symbols": ["Ru", "Ru", "Ru", "Ru", "Ru", "Ru", "Ru", "Ru", "Ru", "Ru", "Ru", "Ru", "Ru", "Ru", "Ru", "Ru", "Ru", "Ru", "Ru", "Ru", "Ru", "Ru", "Ru", "Ru", "Ru", "Ru", "Ru", "Ru", "Ru", "Ru", "Ru", "Ru", "Ru", "Ru", "Ru", "Ru", "Ru", "Ru", "Ru", "Ru", "Ru", "Ru", "Ru", "Ru", "Ru", "Ru", "Ru", "Ru", "Ru", "Ru", "Ru", "Ru", "Ru", "Ru", "Ru", "Ru", "Ru", "Ru", "Ru", "Ru", "Ru", "Ru", "Ru", "Ru", "Ru", "Sn", "Ru", "Ru", "Ru", "Ru", "Ru", "Ru", "Ru", "Ru", "Ru", "Ru", "Ru", "Ru", "Ru", "Ru", "Ru", "Ru", "Ru", "Ru", "Ru", "Ru", "Ru", "Ru"], "cell": [[8.5232, 0.0, 0.0], [0.0, 7.153318, 0.0], [1.70464, 0.0, 19.963102]], "positions": [[2.787807, 2.478389, 15.385901], [4.809628, 0.783445, 15.71599], [2.786961, 4.807173, 16.423684], [4.905229, 3.316034, 16.620119], [2.714522, 0.268986, 17.105301], [4.882816, 5.931605, 17.441735], [2.736274, 2.790384, 18.064137], [4.86572, 1.288417, 18.322267], [2.755286, 5.394267, 18.940526], [4.873903, 3.846989, 19.202987], [2.737495, 0.768574, 19.809716], [3.16912, 6.391863, 0.152248], [1.038155, 3.327602, 0.746545], [3.14946, 1.786435, 1.008751], [1.036821, 5.870195, 1.643189], [3.161783, 4.368768, 1.892892], [1.03507, 1.253691, 2.502161], [3.183934, 6.910172, 2.814304], [1.042765, 3.83754, 3.353212], [3.129284, 2.340105, 3.582392], [1.150443, 6.433867, 4.248881], [3.146605, 4.706264, 4.587783], [1.880516, 6.053835, 14.595072], [4.119089, 4.356707, 14.261709], [1.884008, 1.229363, 13.555904], [4.024472, 6.890759, 13.358785], [1.954727, 3.841424, 12.87837], [4.047837, 2.350893, 12.53251], [1.932735, 6.365075, 11.915719], [4.064466, 4.860595, 11.658208], [1.914457, 1.810515, 11.038762], [4.056672, 0.262082, 10.7706], [1.938253, 4.341492, 10.175541], [4.057487, 2.815266, 9.870308], [1.933337, 6.899741, 9.271787], [4.071724, 5.35602, 9.004577], [1.933656, 2.294974, 8.384658], [4.056564, 0.791191, 8.124493], [1.956167, 4.804504, 7.530312], [4.042274, 3.323685, 7.161641], [1.967655, 0.284975, 6.673251], [4.089365, 5.930733, 6.450906], [1.85336, 2.82874, 5.779095], [4.061091, 1.152978, 5.450321], [7.04979, 2.477514, 15.38439], [9.073758, 0.783651, 15.717167], [7.048428, 4.806638, 16.422803], [9.167995, 3.317155, 16.62055], [6.975093, 0.26882, 17.101415], [9.144639, 5.931711, 17.439398], [6.997659, 2.789617, 18.060978], [9.127808, 1.288667, 18.320173], [7.014588, 5.393585, 18.936737], [9.138302, 3.844059, 19.212597], [6.993298, 0.769678, 19.805135], [7.430849, 6.393098, 0.146004], [5.285517, 3.330628, 0.73589], [7.414358, 1.784817, 1.00474], [5.296447, 5.862154, 1.642977], [7.433547, 4.352909, 1.847096], [5.273196, 1.254197, 2.478128], [7.446741, 6.965301, 2.788806], [5.224939, 3.826219, 3.316411], [7.371832, 2.290222, 3.568371], [5.27849, 6.457492, 4.223702], [7.355592, 4.836808, 4.59366], [6.140859, 6.054216, 14.594279], [8.379613, 4.35796, 14.263426], [6.143356, 1.229564, 13.554437], [8.285967, 6.891014, 13.36002], [6.215306, 3.841083, 12.874912], [8.310006, 2.35095, 12.536525], [6.19357, 6.36466, 11.915408], [8.326503, 4.861085, 11.663209], [6.175237, 1.810084, 11.038267], [8.316223, 0.264931, 10.775346], [6.191755, 4.341823, 10.171477], [8.31651, 2.816097, 9.875216], [6.194294, 6.893206, 9.263756], [8.334768, 5.342516, 9.023025], [6.183955, 2.28799, 8.378076], [8.313772, 0.798426, 8.121981], [6.191955, 4.806382, 7.53115], [8.30427, 3.32733, 7.21779], [6.203443, 0.264261, 6.662461], [8.421746, 5.963288, 6.545919], [6.153219, 2.734819, 5.746706], [8.370709, 1.130407, 5.447875]]}, "relaxed_by_dft_angstrom": {"symbols": ["Ru", "Ru", "Ru", "Ru", "Ru", "Ru", "Ru", "Ru", "Ru", "Ru", "Ru", "Ru", "Ru", "Ru", "Ru", "Ru", "Ru", "Ru", "Ru", "Ru", "Ru", "Ru", "Ru", "Ru", "Ru", "Ru", "Ru", "Ru", "Ru", "Ru", "Ru", "Ru", "Ru", "Ru", "Ru", "Ru", "Ru", "Ru", "Ru", "Ru", "Ru", "Ru", "Ru", "Ru", "Ru", "Ru", "Ru", "Ru", "Ru", "Ru", "Ru", "Ru", "Ru", "Ru", "Ru", "Ru", "Ru", "Ru", "Ru", "Ru", "Ru", "Ru", "Ru", "Ru", "Ru", "Sn", "Ru", "Ru", "Ru", "Ru", "Ru", "Ru", "Ru", "Ru", "Ru", "Ru", "Ru", "Ru", "Ru", "Ru", "Ru", "Ru", "Ru", "Ru", "Ru", "Ru", "Ru", "Ru"], "cell": [[8.5232, 0.0, 0.0], [0.0, 7.153318, 0.0], [1.70464, 0.0, 19.963102]], "positions": [[2.787505, 2.477736, 15.387358], [4.811089, 0.786286, 15.715438], [2.796177, 4.808424, 16.424483], [4.909105, 3.316174, 16.615279], [2.719985, 0.273374, 17.105215], [4.88892, 5.935061, 17.438243], [2.742553, 2.791245, 18.065358], [4.873855, 1.292265, 18.319749], [2.763287, 5.398164, 18.938479], [4.882345, 3.849615, 19.201231], [2.748135, 0.768114, 19.80813], [3.179759, 6.394472, 0.148929], [1.045058, 3.331412, 0.739172], [3.155185, 1.791355, 1.008588], [1.055644, 5.871086, 1.63676], [3.171808, 4.372422, 1.877367], [1.043562, 1.252275, 2.505296], [3.196988, 6.915204, 2.82034], [1.078459, 3.828906, 3.345646], [3.154935, 2.343077, 3.584244], [1.149633, 6.429854, 4.250171], [3.161712, 4.707401, 4.586669], [1.874577, 6.047691, 14.597155], [4.117372, 4.356268, 14.260285], [1.882768, 1.222775, 13.556663], [4.019852, 6.884758, 13.361332], [1.947321, 3.839995, 12.882422], [4.040009, 2.350249, 12.536265], [1.924716, 6.361404, 11.915549], [4.05645, 4.85855, 11.658556], [1.901548, 1.807688, 11.043332], [4.050876, 0.261004, 10.7746], [1.928773, 4.338387, 10.176246], [4.047314, 2.81149, 9.871199], [1.925396, 6.894642, 9.278142], [4.058028, 5.351799, 9.010832], [1.923587, 2.292514, 8.388875], [4.044049, 0.786867, 8.130364], [1.936892, 4.800274, 7.539497], [4.03, 3.324274, 7.165254], [1.953341, 0.274381, 6.68184], [4.088881, 5.914417, 6.460468], [1.84889, 2.829106, 5.778493], [4.030812, 1.134571, 5.47193], [7.051282, 2.476805, 15.383128], [9.078242, 0.790268, 15.716094], [7.051578, 4.807508, 16.422631], [9.171985, 3.319314, 16.616996], [6.981031, 0.272563, 17.096123], [9.150949, 5.934878, 17.426082], [7.003337, 2.790506, 18.060757], [9.134611, 1.294116, 18.319529], [7.025261, 5.397618, 18.931834], [9.145319, 3.849316, 19.208734], [7.001273, 0.772314, 19.80076], [7.441585, 6.394432, 0.142052], [5.296667, 3.333713, 0.732302], [7.426268, 1.792752, 0.999447], [5.300617, 5.86251, 1.636783], [7.443067, 4.352949, 1.838356], [5.293361, 1.255195, 2.461555], [7.452, 6.962904, 2.764896], [5.234303, 3.840402, 3.325623], [7.369696, 2.290165, 3.573729], [5.293796, 6.469965, 4.227627], [7.394234, 4.83629, 4.56052], [6.138273, 6.051716, 14.594514], [8.37771, 4.36027, 14.262656], [6.135645, 1.226304, 13.553738], [8.280596, 6.890212, 13.362381], [6.209214, 3.838772, 12.879546], [8.303778, 2.348828, 12.548708], [6.187423, 6.360989, 11.916346], [8.315928, 4.860302, 11.665883], [6.166827, 1.808238, 11.041375], [8.308885, 0.26185, 10.778475], [6.180869, 4.338208, 10.16999], [8.308254, 2.814904, 9.876066], [6.182899, 6.889639, 9.266854], [8.321745, 5.341053, 9.025501], [6.170309, 2.287094, 8.375631], [8.297134, 0.803617, 8.123813], [6.177262, 4.801596, 7.550133], [8.295289, 3.319979, 7.241213], [6.187155, 0.262309, 6.660702], [8.404666, 5.96972, 6.547503], [6.145929, 2.752112, 5.735259], [8.365486, 1.142122, 5.452348]]}}, {"cell": "clean (11-22) twin boundary", "k_mesh": [5, 5, 2], "energy_eV": -471251.61963105586, "stress_GPa": [[1.8758, 0.0, -0.0], [0.0, 1.0378, 0.0626], [-0.0, 0.0626, -0.0302]], "total_site_moment_bohr_magnetons": 0.0, "start_made_by": "relaxation in the learned potential PET-OMat", "start_angstrom": {"symbols": ["Ru", "Ru", "Ru", "Ru", "Ru", "Ru", "Ru", "Ru", "Ru", "Ru", "Ru", "Ru", "Ru", "Ru", "Ru", "Ru", "Ru", "Ru", "Ru", "Ru", "Ru", "Ru", "Ru", "Ru", "Ru", "Ru", "Ru", "Ru", "Ru", "Ru", "Ru", "Ru", "Ru", "Ru", "Ru", "Ru", "Ru", "Ru", "Ru", "Ru", "Ru", "Ru", "Ru", "Ru", "Ru", "Ru", "Ru", "Ru", "Ru", "Ru", "Ru", "Ru", "Ru", "Ru", "Ru", "Ru", "Ru", "Ru", "Ru", "Ru", "Ru", "Ru", "Ru", "Ru", "Ru", "Ru", "Ru", "Ru", "Ru", "Ru", "Ru", "Ru", "Ru", "Ru", "Ru", "Ru", "Ru", "Ru", "Ru", "Ru"], "cell": [[4.682946, 5.046903, -0.0], [-4.682946, 5.046903, -0.0], [0.0, -1.429956, 23.09771]], "positions": [[1.936356, 5.600171, 18.012226], [-1.932537, 3.076719, 18.012226], [-0.398132, -0.16113, 19.093845], [0.40195, 2.362321, 19.093845], [1.94678, 4.169196, 20.263036], [-1.942961, 1.645745, 20.263036], [-0.384989, 3.447389, 21.38852], [0.388808, 0.923937, 21.38852], [-2.73082, 2.715819, 22.542495], [2.734638, 5.239271, 22.542495], [-0.389347, 8.474634, 0.574299], [0.393165, 5.951182, 0.574299], [1.956483, 2.696162, 1.728274], [-1.952665, 5.219613, 1.728274], [-0.394693, 7.021257, 2.853759], [-4.284434, 4.497806, 2.853759], [-2.739604, 6.30468, 4.02295], [2.743423, 3.781229, 4.02295], [-0.405117, 5.590282, 5.104569], [0.408935, 8.113734, 5.104569], [-0.401537, 6.307587, 16.762403], [0.405355, 3.784136, 16.762403], [1.936608, 5.595296, 15.511534], [2.750156, 3.071845, 15.511534], [-0.398147, 4.881123, 14.43096], [0.401965, 2.357672, 14.43096], [1.9464, 4.161735, 13.259635], [-1.942581, 1.638284, 13.259635], [-0.386938, 3.440941, 12.138965], [0.390757, 5.964393, 12.138965], [1.954535, 2.702609, 10.977829], [2.73223, 5.22606, 10.977829], [-0.395073, 1.981815, 9.85716], [0.398891, 4.505266, 9.85716], [1.943326, 6.30933, 8.685835], [2.743438, 3.785878, 8.685835], [-0.404865, 5.595157, 7.605261], [0.408683, 3.071705, 7.605261], [1.939936, 4.882866, 6.354392], [-1.936118, 7.406317, 6.354392], [-2.74659, 5.600171, 18.012226], [2.750408, 3.076719, 18.012226], [-0.398132, 4.885773, 19.093845], [0.40195, 7.409224, 19.093845], [-2.736166, 4.169196, 20.263036], [-1.942961, 6.692647, 20.263036], [4.297956, 3.447389, 21.38852], [0.388808, 5.97084, 21.38852], [1.952126, 2.715819, 22.542495], [-1.948308, 5.239271, 22.542495], [-0.389347, 3.427731, 0.574299], [0.393165, 0.904279, 0.574299], [1.956483, 7.743064, 1.728274], [2.730281, 5.219613, 1.728274], [-0.394693, 1.974354, 2.853759], [0.398511, 4.497806, 2.853759], [1.943341, 6.30468, 4.02295], [-1.939523, 3.781229, 4.02295], [-0.405117, 0.54338, 5.104569], [0.408935, 3.066831, 5.104569], [-0.401537, 1.260684, 16.762403], [-4.277591, 3.784136, 16.762403], [-2.746338, 5.595296, 15.511534], [-1.93279, 3.071845, 15.511534], [-0.398147, -0.16578, 14.43096], [0.401965, 7.404574, 14.43096], [-2.736546, 4.161735, 13.259635], [-1.942581, 6.685187, 13.259635], [-0.386938, 8.487844, 12.138965], [0.390757, 0.91749, 12.138965], [-2.728411, 2.702609, 10.977829], [-1.950716, 5.22606, 10.977829], [-0.395073, 7.028718, 9.85716], [-4.284054, 4.505266, 9.85716], [-2.73962, 6.30933, 8.685835], [-1.939508, 3.785878, 8.685835], [-0.404865, 0.548254, 7.605261], [0.408683, 8.118608, 7.605261], [-2.743009, 4.882866, 6.354392], [-1.936118, 2.359414, 6.354392]]}, "relaxed_by_dft_angstrom": {"symbols": ["Ru", "Ru", "Ru", "Ru", "Ru", "Ru", "Ru", "Ru", "Ru", "Ru", "Ru", "Ru", "Ru", "Ru", "Ru", "Ru", "Ru", "Ru", "Ru", "Ru", "Ru", "Ru", "Ru", "Ru", "Ru", "Ru", "Ru", "Ru", "Ru", "Ru", "Ru", "Ru", "Ru", "Ru", "Ru", "Ru", "Ru", "Ru", "Ru", "Ru", "Ru", "Ru", "Ru", "Ru", "Ru", "Ru", "Ru", "Ru", "Ru", "Ru", "Ru", "Ru", "Ru", "Ru", "Ru", "Ru", "Ru", "Ru", "Ru", "Ru", "Ru", "Ru", "Ru", "Ru", "Ru", "Ru", "Ru", "Ru", "Ru", "Ru", "Ru", "Ru", "Ru", "Ru", "Ru", "Ru", "Ru", "Ru", "Ru", "Ru"], "cell": [[4.682946, 5.046903, 0.0], [-4.682946, 5.046903, 0.0], [0.0, -1.429956, 23.09771]], "positions": [[1.939258, 5.599033, 18.01309], [-1.93544, 3.075581, 18.01309], [-0.406529, -0.155664, 19.085657], [0.410347, 2.367787, 19.085657], [1.948109, 4.169616, 20.267463], [-1.94429, 1.646165, 20.267463], [-0.388038, 3.449269, 21.385978], [0.391856, 0.925818, 21.385978], [-2.73107, 2.711311, 22.546359], [2.734889, 5.234763, 22.546359], [-0.389597, 8.479142, 0.570435], [0.393416, 5.95569, 0.570435], [1.953435, 2.694281, 1.730817], [-1.949617, 5.217732, 1.730817], [-0.393364, 7.020837, 2.849332], [-4.285763, 4.497385, 2.849332], [-2.748002, 6.299214, 4.031138], [2.75182, 3.775763, 4.031138], [-0.402215, 5.59142, 5.103704], [0.406033, 8.114872, 5.103704], [-0.407131, 6.328487, 16.761617], [0.41095, 3.805036, 16.761617], [1.941139, 5.592477, 15.512982], [2.745625, 3.069026, 15.512982], [-0.407214, 4.881771, 14.439165], [0.411032, 2.35832, 14.439165], [1.949992, 4.158378, 13.253565], [-1.946174, 1.634926, 13.253565], [-0.389799, 3.446224, 12.144681], [0.393618, 5.969675, 12.144681], [1.951674, 2.697327, 10.972114], [2.735091, 5.220778, 10.972114], [-0.391481, 1.985172, 9.86323], [0.395299, 4.508624, 9.86323], [1.934259, 6.308682, 8.67763], [2.752505, 3.78523, 8.67763], [-0.400334, 5.597976, 7.603812], [0.404152, 3.074524, 7.603812], [1.934342, 4.861966, 6.355178], [-1.930523, 7.385417, 6.355178], [-2.743688, 5.599033, 18.01309], [2.747506, 3.075581, 18.01309], [-0.406529, 4.891239, 19.085657], [0.410347, 7.41469, 19.085657], [-2.734837, 4.169616, 20.267463], [-1.94429, 6.693068, 20.267463], [4.294908, 3.449269, 21.385978], [0.391856, 5.972721, 21.385978], [1.951876, 2.711311, 22.546359], [-1.948057, 5.234763, 22.546359], [-0.389597, 3.432239, 0.570435], [0.393416, 0.908787, 0.570435], [1.953435, 7.741184, 1.730817], [2.733329, 5.217732, 1.730817], [-0.393364, 1.973934, 2.849332], [0.397183, 4.497385, 2.849332], [1.934944, 6.299214, 4.031138], [-1.931126, 3.775763, 4.031138], [-0.402215, 0.544517, 5.103704], [0.406033, 3.067969, 5.103704], [-0.407131, 1.281584, 16.761617], [-4.271996, 3.805036, 16.761617], [-2.741807, 5.592477, 15.512982], [-1.937321, 3.069026, 15.512982], [-0.407214, -0.165132, 14.439165], [0.411032, 7.405223, 14.439165], [-2.732954, 4.158378, 13.253565], [-1.946174, 6.681829, 13.253565], [-0.389799, 8.493127, 12.144681], [0.393618, 0.922772, 12.144681], [-2.731272, 2.697327, 10.972114], [-1.947855, 5.220778, 10.972114], [-0.391481, 7.032075, 9.86323], [-4.287647, 4.508624, 9.86323], [-2.748687, 6.308682, 8.67763], [-1.930441, 3.78523, 8.67763], [-0.400334, 0.551073, 7.603812], [0.404152, 8.121427, 7.603812], [-2.748604, 4.861966, 6.355178], [-1.930523, 2.338514, 6.355178]]}}, {"cell": "(11-22) twin boundary with one Sn", "site": "in place of one Ru, 0.1 Å from site 3, with like sites only 2.65 Å apart, 12 neighbours at 2.67–2.82 Å and the next at 3.72", "energy_from_the_grain_eV": -0.485, "k_mesh": [5, 5, 2], "energy_eV": -471399.3061983906, "stress_GPa": [[0.1328, -0.1796, 0.0126], [-0.1796, -0.8087, 0.0714], [0.0126, 0.0714, -1.6185]], "total_site_moment_bohr_magnetons": 0.0, "start_made_by": "relaxation in the learned potential PET-OMat", "start_angstrom": {"symbols": ["Ru", "Ru", "Ru", "Ru", "Ru", "Ru", "Ru", "Ru", "Ru", "Ru", "Ru", "Ru", "Ru", "Ru", "Ru", "Ru", "Ru", "Ru", "Ru", "Ru", "Ru", "Ru", "Ru", "Ru", "Ru", "Ru", "Ru", "Ru", "Ru", "Ru", "Ru", "Ru", "Ru", "Ru", "Ru", "Ru", "Ru", "Ru", "Ru", "Ru", "Ru", "Ru", "Ru", "Ru", "Ru", "Ru", "Ru", "Ru", "Ru", "Ru", "Ru", "Ru", "Ru", "Ru", "Ru", "Ru", "Ru", "Ru", "Ru", "Ru", "Ru", "Sn", "Ru", "Ru", "Ru", "Ru", "Ru", "Ru", "Ru", "Ru", "Ru", "Ru", "Ru", "Ru", "Ru", "Ru", "Ru", "Ru", "Ru", "Ru"], "cell": [[4.682946, 5.046903, 0.0], [-4.682946, 5.046903, 0.0], [0.0, -1.429956, 23.09771]], "positions": [[1.94564, 5.599775, 18.02838], [-1.88432, 3.071961, 18.055619], [-0.418835, -0.131942, 19.132847], [0.41674, 2.362253, 19.100934], [1.950269, 4.174989, 20.290833], [-1.947502, 1.653369, 20.293874], [-0.385683, 3.452324, 21.411652], [0.397609, 0.932489, 21.414872], [-2.727675, 2.71751, 22.568889], [2.737782, 5.240076, 22.567985], [-0.386097, 8.482724, 0.588959], [0.398289, 5.959258, 0.588289], [1.956532, 2.698262, 1.745548], [-1.945898, 5.222592, 1.745377], [-0.390134, 7.024593, 2.860068], [-4.282113, 4.500761, 2.860753], [-2.744742, 6.302887, 4.039087], [2.755225, 3.779486, 4.03942], [-0.39775, 5.594869, 5.108627], [0.408754, 8.118045, 5.108633], [-0.435176, 6.246641, 16.765519], [0.416767, 3.799799, 16.765502], [1.948269, 5.59293, 15.508493], [2.675664, 3.057707, 15.502847], [-0.393038, 4.891315, 14.424153], [0.416215, 2.35191, 14.433012], [1.951684, 4.163128, 13.239755], [-1.950205, 1.641315, 13.237252], [-0.387647, 3.448576, 12.128653], [0.394221, 5.974245, 12.136179], [1.95529, 2.700515, 10.966372], [2.737778, 5.225574, 10.960906], [-0.387877, 1.98938, 9.854819], [0.399628, 4.510747, 9.855625], [1.937336, 6.311872, 8.673643], [2.755476, 3.787975, 8.673526], [-0.396353, 5.601135, 7.603614], [0.407459, 3.077298, 7.601639], [1.938203, 4.864642, 6.356283], [-1.927291, 7.387155, 6.35699], [-2.719678, 5.624661, 18.055184], [2.677976, 3.063778, 18.031982], [-0.392168, 4.901574, 19.110503], [0.425312, 7.389427, 19.154742], [-2.724626, 4.175736, 20.282751], [-1.935169, 6.701885, 20.294547], [4.298563, 3.459428, 21.413078], [0.392517, 5.978339, 21.40454], [1.955773, 2.714734, 22.561606], [-1.945767, 5.23835, 22.564345], [-0.38602, 3.436973, 0.588469], [0.396625, 0.912931, 0.587654], [1.956567, 7.745384, 1.744746], [2.736036, 5.221263, 1.744407], [-0.390528, 1.977108, 2.860811], [0.400579, 4.500188, 2.860914], [1.938206, 6.302764, 4.039603], [-1.927968, 3.779707, 4.039825], [-0.397941, 0.547731, 5.108373], [0.408653, 3.071082, 5.108608], [-0.397814, 1.322311, 16.765893], [-4.236651, 3.71554, 16.766217], [-2.718049, 5.619539, 15.480154], [-1.887627, 3.065472, 15.481259], [-0.419179, -0.142946, 14.402072], [0.42499, 7.378326, 14.380054], [-2.723352, 4.164185, 13.248326], [-1.93749, 6.689566, 13.23521], [-0.386238, 8.502978, 12.127306], [0.399273, 0.928471, 12.125903], [-2.72809, 2.703408, 10.959385], [-1.945753, 5.223522, 10.964411], [-0.388053, 7.03507, 9.854644], [-4.284909, 4.51123, 9.856096], [-2.745556, 6.31175, 8.672969], [-1.926516, 3.789047, 8.672897], [-0.396677, 0.55389, 7.602815], [0.407548, 8.124431, 7.601782], [-2.744862, 4.86475, 6.357134], [-1.927532, 2.340423, 6.356909]]}, "relaxed_by_dft_angstrom": {"symbols": ["Ru", "Ru", "Ru", "Ru", "Ru", "Ru", "Ru", "Ru", "Ru", "Ru", "Ru", "Ru", "Ru", "Ru", "Ru", "Ru", "Ru", "Ru", "Ru", "Ru", "Ru", "Ru", "Ru", "Ru", "Ru", "Ru", "Ru", "Ru", "Ru", "Ru", "Ru", "Ru", "Ru", "Ru", "Ru", "Ru", "Ru", "Ru", "Ru", "Ru", "Ru", "Ru", "Ru", "Ru", "Ru", "Ru", "Ru", "Ru", "Ru", "Ru", "Ru", "Ru", "Ru", "Ru", "Ru", "Ru", "Ru", "Ru", "Ru", "Ru", "Ru", "Sn", "Ru", "Ru", "Ru", "Ru", "Ru", "Ru", "Ru", "Ru", "Ru", "Ru", "Ru", "Ru", "Ru", "Ru", "Ru", "Ru", "Ru", "Ru"], "cell": [[4.682946, 5.046903, 0.0], [-4.682946, 5.046903, 0.0], [0.0, -1.429956, 23.09771]], "positions": [[1.947969, 5.601607, 18.018152], [-1.878061, 3.069865, 18.055405], [-0.417801, -0.129241, 19.136524], [0.418333, 2.356724, 19.091805], [1.949284, 4.174697, 20.286638], [-1.956225, 1.655909, 20.293244], [-0.38628, 3.44972, 21.411314], [0.398157, 0.929777, 21.417743], [-2.728083, 2.722925, 22.568488], [2.738116, 5.240831, 22.564702], [-0.386926, 8.482643, 0.591678], [0.39852, 5.960606, 0.590454], [1.955701, 2.699508, 1.743726], [-1.947445, 5.224425, 1.744083], [-0.390335, 7.026496, 2.86031], [-4.282996, 4.501808, 2.860919], [-2.745806, 6.30093, 4.036985], [2.753148, 3.779545, 4.039136], [-0.399624, 5.594731, 5.111555], [0.407981, 8.118817, 5.109199], [-0.434806, 6.238064, 16.767177], [0.40736, 3.801928, 16.76609], [1.951537, 5.593772, 15.517056], [2.683534, 3.064996, 15.501889], [-0.389194, 4.88321, 14.421221], [0.419649, 2.348043, 14.442535], [1.951523, 4.162018, 13.243021], [-1.95654, 1.642967, 13.236762], [-0.388459, 3.444795, 12.129418], [0.394236, 5.971079, 12.140913], [1.954316, 2.697713, 10.969641], [2.737595, 5.226984, 10.962997], [-0.38935, 1.990875, 9.853271], [0.400884, 4.512691, 9.855274], [1.936526, 6.309967, 8.676083], [2.756232, 3.790107, 8.675189], [-0.398941, 5.600009, 7.603898], [0.405841, 3.077407, 7.60258], [1.937669, 4.866114, 6.357803], [-1.929035, 7.390034, 6.357244], [-2.712349, 5.621472, 18.060272], [2.683985, 3.073438, 18.033351], [-0.388618, 4.893717, 19.113672], [0.418095, 7.381847, 19.152176], [-2.724721, 4.172775, 20.280479], [-1.934283, 6.703906, 20.290962], [4.301653, 3.461607, 21.414273], [0.391584, 5.976526, 21.3985], [1.953147, 2.713254, 22.558805], [-1.947209, 5.244343, 22.562165], [-0.387244, 3.43882, 0.590407], [0.396271, 0.909477, 0.586579], [1.955874, 7.743937, 1.742032], [2.73653, 5.223336, 1.744405], [-0.39062, 1.978574, 2.860692], [0.399228, 4.500487, 2.861754], [1.936896, 6.304464, 4.039082], [-1.927369, 3.781401, 4.040605], [-0.40038, 0.548959, 5.108381], [0.409087, 3.070801, 5.108769], [-0.38658, 1.32199, 16.767018], [-4.24525, 3.719512, 16.76761], [-2.710385, 5.613929, 15.473885], [-1.879843, 3.061864, 15.478866], [-0.41841, -0.138309, 14.399402], [0.420262, 7.372055, 14.383793], [-2.722662, 4.160575, 13.249388], [-1.935028, 6.692141, 13.238571], [-0.383396, 8.503433, 12.125432], [0.399615, 0.925115, 12.121597], [-2.728627, 2.709671, 10.959326], [-1.946418, 5.23072, 10.966098], [-0.388664, 7.035412, 9.852161], [-4.285368, 4.509341, 9.856763], [-2.746387, 6.312669, 8.674216], [-1.929122, 3.789089, 8.674522], [-0.397841, 0.553253, 7.600469], [0.407656, 8.123302, 7.602773], [-2.745239, 4.866657, 6.357801], [-1.929178, 2.343493, 6.354378]]}}, {"cell": "(11-22) twin boundary with one Sn", "site": "in place of one Ru, 0.0 Å from site 1, with like sites only 2.50 Å apart, 11 neighbours at 2.59–2.82 Å and the next at 3.64", "energy_from_the_grain_eV": -0.261, "k_mesh": [5, 5, 2], "energy_eV": -471399.0731243825, "stress_GPa": [[0.3499, -0.0319, -0.1652], [-0.0319, -0.7979, 0.348], [-0.1652, 0.348, -2.0322]], "total_site_moment_bohr_magnetons": 0.0, "start_made_by": "relaxation in the learned potential PET-OMat", "start_angstrom": {"symbols": ["Ru", "Ru", "Ru", "Ru", "Ru", "Ru", "Ru", "Ru", "Ru", "Ru", "Ru", "Ru", "Ru", "Ru", "Ru", "Ru", "Ru", "Ru", "Ru", "Ru", "Ru", "Ru", "Ru", "Ru", "Ru", "Ru", "Ru", "Ru", "Ru", "Ru", "Ru", "Ru", "Ru", "Ru", "Ru", "Ru", "Ru", "Ru", "Ru", "Ru", "Ru", "Ru", "Ru", "Ru", "Ru", "Ru", "Ru", "Ru", "Ru", "Ru", "Ru", "Ru", "Ru", "Ru", "Ru", "Ru", "Ru", "Ru", "Ru", "Ru", "Ru", "Ru", "Ru", "Ru", "Ru", "Ru", "Ru", "Ru", "Ru", "Ru", "Ru", "Ru", "Ru", "Ru", "Ru", "Ru", "Sn", "Ru", "Ru", "Ru"], "cell": [[4.682946, 5.046903, 0.0], [-4.682946, 5.046903, 0.0], [0.0, -1.429956, 23.09771]], "positions": [[1.942419, 5.601227, 18.022234], [-1.931388, 3.07815, 18.021622], [-0.403587, -0.152484, 19.091074], [0.413406, 2.370213, 19.090026], [1.94942, 4.172581, 20.269035], [-1.942332, 1.649828, 20.268678], [-0.387945, 3.454017, 21.383604], [0.391975, 0.929767, 21.384132], [-2.731011, 2.714515, 22.540857], [2.734821, 5.238187, 22.541141], [-0.392489, 8.482436, 0.55979], [0.391883, 5.960499, 0.564076], [1.949794, 2.700237, 1.720028], [-1.952743, 5.223416, 1.720175], [-0.395397, 7.024783, 2.839819], [-4.283883, 4.492999, 2.820176], [-2.75556, 6.299819, 4.022516], [2.735701, 3.769016, 4.011305], [-0.412267, 5.601336, 5.095103], [0.407474, 8.122397, 5.096065], [-0.401101, 6.329882, 16.774893], [0.416245, 3.804731, 16.773371], [1.949475, 5.589058, 15.528774], [2.752733, 3.066997, 15.528364], [-0.400297, 4.88167, 14.45914], [0.418814, 2.358059, 14.460697], [1.960371, 4.156104, 13.273552], [-1.936421, 1.629945, 13.277537], [-0.373781, 3.442094, 12.16482], [0.403957, 5.966295, 12.170121], [1.956537, 2.687697, 10.996055], [2.749702, 5.215321, 10.98954], [-0.395377, 2.02641, 9.938942], [0.407218, 4.515947, 9.895124], [1.910722, 6.319874, 8.727514], [2.735748, 3.747494, 8.710202], [-0.40301, 5.6022, 7.614823], [0.416283, 3.151718, 7.600355], [1.900693, 4.860023, 6.291247], [-1.931713, 7.397399, 6.365029], [-2.74045, 5.601541, 18.021927], [2.751936, 3.078316, 18.021574], [-0.403679, 4.894145, 19.091455], [0.413068, 7.416741, 19.089877], [-2.734206, 4.172751, 20.269036], [-1.942785, 6.696131, 20.269259], [4.2948, 3.452537, 21.383212], [0.392834, 5.976444, 21.384015], [1.950066, 2.714972, 22.541569], [-1.949087, 5.238119, 22.54051], [-0.391688, 3.438013, 0.561157], [0.391677, 0.912819, 0.558983], [1.950701, 7.747394, 1.717546], [2.728643, 5.220399, 1.717612], [-0.390527, 1.978026, 2.830216], [0.391652, 4.500578, 2.839036], [1.932309, 6.300088, 4.024461], [-1.934042, 3.778826, 4.002941], [-0.409888, 0.536778, 5.008916], [0.389039, 3.077893, 5.093541], [-0.401523, 1.282255, 16.775491], [-4.266187, 3.80571, 16.7744], [-2.732957, 5.591753, 15.527281], [-1.929422, 3.067059, 15.52756], [-0.398073, -0.166778, 14.457999], [0.419699, 7.402194, 14.461195], [-2.723388, 4.155013, 13.277631], [-1.937249, 6.679455, 13.268882], [-0.383445, 8.487102, 12.180806], [0.402225, 0.913005, 12.175479], [-2.713045, 2.687005, 11.000254], [-1.935392, 5.212507, 10.999913], [-0.387537, 7.036054, 9.873809], [-4.263658, 4.473058, 9.92964], [-2.678771, 6.315026, 8.718118], [-1.920726, 3.787311, 8.690167], [-0.360094, 0.574107, 7.595152], [0.449636, 8.066701, 7.621601], [-2.715627, 4.871988, 6.321845], [-1.963034, 2.369265, 6.317933]]}, "relaxed_by_dft_angstrom": {"symbols": ["Ru", "Ru", "Ru", "Ru", "Ru", "Ru", "Ru", "Ru", "Ru", "Ru", "Ru", "Ru", "Ru", "Ru", "Ru", "Ru", "Ru", "Ru", "Ru", "Ru", "Ru", "Ru", "Ru", "Ru", "Ru", "Ru", "Ru", "Ru", "Ru", "Ru", "Ru", "Ru", "Ru", "Ru", "Ru", "Ru", "Ru", "Ru", "Ru", "Ru", "Ru", "Ru", "Ru", "Ru", "Ru", "Ru", "Ru", "Ru", "Ru", "Ru", "Ru", "Ru", "Ru", "Ru", "Ru", "Ru", "Ru", "Ru", "Ru", "Ru", "Ru", "Ru", "Ru", "Ru", "Ru", "Ru", "Ru", "Ru", "Ru", "Ru", "Ru", "Ru", "Ru", "Ru", "Ru", "Ru", "Sn", "Ru", "Ru", "Ru"], "cell": [[4.682946, 5.046903, 0.0], [-4.682946, 5.046903, 0.0], [0.0, -1.429956, 23.09771]], "positions": [[1.943818, 5.601008, 18.019609], [-1.931352, 3.07869, 18.021996], [-0.403648, -0.151988, 19.090532], [0.414442, 2.371913, 19.090512], [1.951533, 4.174027, 20.268103], [-1.94373, 1.652012, 20.267146], [-0.386932, 3.456693, 21.381147], [0.393129, 0.932626, 21.383825], [-2.730672, 2.718882, 22.540552], [2.735342, 5.241362, 22.540354], [-0.390576, 8.487082, 0.556215], [0.39329, 5.965848, 0.564043], [1.951019, 2.705631, 1.717259], [-1.950451, 5.229208, 1.71757], [-0.397313, 7.034663, 2.83657], [-4.283749, 4.49767, 2.820414], [-2.748991, 6.311533, 4.023654], [2.735114, 3.774301, 4.002983], [-0.410916, 5.600689, 5.091543], [0.407224, 8.123384, 5.098251], [-0.400598, 6.326987, 16.774999], [0.414324, 3.80314, 16.775625], [1.949425, 5.584915, 15.52935], [2.753614, 3.062978, 15.527233], [-0.400878, 4.874344, 14.46113], [0.418451, 2.354445, 14.461256], [1.958725, 4.14668, 13.277542], [-1.934907, 1.620937, 13.280344], [-0.373856, 3.439457, 12.15422], [0.404479, 5.959098, 12.170164], [1.953277, 2.67994, 11.002573], [2.74597, 5.215584, 10.996078], [-0.398095, 2.01063, 9.938868], [0.408291, 4.508463, 9.891126], [1.915089, 6.31389, 8.73552], [2.730925, 3.728101, 8.723066], [-0.399531, 5.592682, 7.60388], [0.4184, 3.144108, 7.588922], [1.917675, 4.876724, 6.294602], [-1.91411, 7.406421, 6.370834], [-2.740554, 5.601476, 18.019803], [2.751534, 3.07796, 18.020092], [-0.404042, 4.893226, 19.092694], [0.413079, 7.415572, 19.089679], [-2.733471, 4.175656, 20.268385], [-1.94303, 6.697263, 20.267476], [4.296255, 3.455085, 21.382574], [0.394683, 5.978076, 21.383604], [1.94955, 2.718532, 22.540623], [-1.94701, 5.240786, 22.539229], [-0.390478, 3.439144, 0.556463], [0.393258, 0.917714, 0.560035], [1.951989, 7.757417, 1.717785], [2.729375, 5.223397, 1.718718], [-0.388447, 1.980666, 2.830066], [0.39178, 4.507133, 2.838168], [1.931327, 6.311277, 4.02523], [-1.932466, 3.784816, 3.999885], [-0.420259, 0.548175, 4.999828], [0.387654, 3.090703, 5.09812], [-0.400829, 1.280031, 16.775461], [-4.266646, 3.801649, 16.777401], [-2.734285, 5.587117, 15.526906], [-1.929964, 3.064897, 15.526601], [-0.39983, -0.16437, 14.458394], [0.417813, 7.399213, 14.465054], [-2.724555, 4.151226, 13.278887], [-1.937884, 6.679231, 13.268198], [-0.384762, 8.476935, 12.185555], [0.401602, 0.901423, 12.181572], [-2.710839, 2.674978, 11.00895], [-1.938686, 5.205678, 11.002767], [-0.387854, 7.028716, 9.870032], [-4.267694, 4.463856, 9.930891], [-2.679515, 6.312928, 8.72455], [-1.924829, 3.792148, 8.685398], [-0.372887, 0.557741, 7.593798], [0.452453, 8.055375, 7.631273], [-2.729339, 4.89094, 6.313374], [-1.968554, 2.395615, 6.320424]]}}, {"cell": "(11-22) twin boundary with one Sn", "site": "in place of one Ru, 0.0 Å from site 2, with like sites only 2.65 Å apart, 12 neighbours at 2.70–2.80 Å and the next at 3.72", "energy_from_the_grain_eV": -0.104, "k_mesh": [5, 5, 2], "energy_eV": -471398.9163136747, "stress_GPa": [[0.2992, -0.0183, -0.0404], [-0.0183, -0.8533, 0.2963], [-0.0404, 0.2963, -2.0203]], "total_site_moment_bohr_magnetons": 0.0, "start_made_by": "relaxation in the learned potential PET-OMat", "start_angstrom": {"symbols": ["Ru", "Ru", "Ru", "Ru", "Ru", "Ru", "Ru", "Ru", "Ru", "Ru", "Ru", "Ru", "Ru", "Ru", "Ru", "Ru", "Ru", "Ru", "Ru", "Ru", "Ru", "Ru", "Ru", "Ru", "Ru", "Ru", "Ru", "Ru", "Ru", "Ru", "Ru", "Ru", "Ru", "Ru", "Ru", "Ru", "Ru", "Ru", "Ru", "Ru", "Ru", "Ru", "Ru", "Ru", "Ru", "Ru", "Ru", "Ru", "Ru", "Ru", "Ru", "Ru", "Ru", "Ru", "Ru", "Ru", "Ru", "Ru", "Ru", "Ru", "Ru", "Ru", "Ru", "Ru", "Sn", "Ru", "Ru", "Ru", "Ru", "Ru", "Ru", "Ru", "Ru", "Ru", "Ru", "Ru", "Ru", "Ru", "Ru", "Ru"], "cell": [[4.682946, 5.046903, 0.0], [-4.682946, 5.046903, 0.0], [0.0, -1.429956, 23.09771]], "positions": [[1.952611, 5.599753, 18.038286], [-1.929752, 3.086993, 18.036622], [-0.401808, -0.152893, 19.117797], [0.414029, 2.370132, 19.116666], [1.95388, 4.171585, 20.287238], [-1.938623, 1.653886, 20.288718], [-0.381769, 3.452993, 21.405961], [0.396593, 0.928197, 21.406915], [-2.725759, 2.714189, 22.561419], [2.741074, 5.237583, 22.560818], [-0.384403, 8.482313, 0.583111], [0.398909, 5.958157, 0.583458], [1.958064, 2.698166, 1.739399], [-1.944748, 5.22139, 1.739222], [-0.389331, 7.024504, 2.854764], [-4.280654, 4.500691, 2.853859], [-2.743907, 6.303388, 4.032809], [2.755934, 3.780135, 4.032286], [-0.39663, 5.595872, 5.100659], [0.410074, 8.118994, 5.101155], [-0.410328, 6.324082, 16.754806], [0.403341, 3.797834, 16.788724], [1.886699, 5.606498, 15.567703], [2.690946, 2.995977, 15.544036], [-0.409157, 4.881492, 14.436225], [0.437916, 2.415777, 14.430589], [1.923606, 4.138523, 13.21396], [-1.981075, 1.670708, 13.218097], [-0.394523, 3.443726, 12.147514], [0.392708, 5.969538, 12.130359], [1.963842, 2.710558, 10.951236], [2.73628, 5.228924, 10.96177], [-0.393414, 1.994348, 9.834548], [0.397801, 4.513087, 9.850095], [1.938324, 6.314463, 8.665232], [2.755937, 3.792583, 8.662216], [-0.396905, 5.601358, 7.595043], [0.408087, 3.080932, 7.592582], [1.93876, 4.867013, 6.348029], [-1.926141, 7.388353, 6.350089], [-2.747544, 5.608484, 18.045046], [2.771774, 3.080597, 18.032594], [-0.399554, 4.890431, 19.118342], [0.413515, 7.415754, 19.108785], [-2.728874, 4.175374, 20.288351], [-1.936438, 6.696394, 20.286374], [4.300587, 3.449825, 21.409479], [0.398963, 5.97423, 21.408273], [1.957343, 2.714601, 22.561447], [-1.942635, 5.238955, 22.562049], [-0.384887, 3.435044, 0.583799], [0.399327, 0.912017, 0.583444], [1.958309, 7.74468, 1.739543], [2.738599, 5.221219, 1.739702], [-0.388825, 1.977648, 2.854275], [0.402211, 4.501397, 2.853809], [1.939438, 6.303711, 4.032478], [-1.926548, 3.780273, 4.033042], [-0.397026, 0.5487, 5.099756], [0.409485, 3.07224, 5.101306], [-0.399389, 1.299191, 16.857678], [-4.23819, 3.759999, 16.851284], [-2.67647, 5.558083, 15.552553], [-1.924258, 3.049662, 15.506407], [-0.40595, -0.163314, 14.469573], [0.415197, 7.348318, 14.452857], [-2.68844, 4.159247, 13.227944], [-1.948819, 6.674644, 13.247702], [-0.404459, 8.469462, 12.08289], [0.408098, 0.956765, 12.081421], [-2.735724, 2.7072, 10.948856], [-1.944819, 5.227857, 10.952139], [-0.384902, 7.040574, 9.852522], [-4.285703, 4.519975, 9.840708], [-2.74556, 6.31501, 8.660542], [-1.9275, 3.790152, 8.669282], [-0.395854, 0.55573, 7.593057], [0.407264, 8.124642, 7.592316], [-2.744151, 4.865679, 6.349563], [-1.927187, 2.341888, 6.348366]]}, "relaxed_by_dft_angstrom": {"symbols": ["Ru", "Ru", "Ru", "Ru", "Ru", "Ru", "Ru", "Ru", "Ru", "Ru", "Ru", "Ru", "Ru", "Ru", "Ru", "Ru", "Ru", "Ru", "Ru", "Ru", "Ru", "Ru", "Ru", "Ru", "Ru", "Ru", "Ru", "Ru", "Ru", "Ru", "Ru", "Ru", "Ru", "Ru", "Ru", "Ru", "Ru", "Ru", "Ru", "Ru", "Ru", "Ru", "Ru", "Ru", "Ru", "Ru", "Ru", "Ru", "Ru", "Ru", "Ru", "Ru", "Ru", "Ru", "Ru", "Ru", "Ru", "Ru", "Ru", "Ru", "Ru", "Ru", "Ru", "Ru", "Sn", "Ru", "Ru", "Ru", "Ru", "Ru", "Ru", "Ru", "Ru", "Ru", "Ru", "Ru", "Ru", "Ru", "Ru", "Ru"], "cell": [[4.682946, 5.046903, 0.0], [-4.682946, 5.046903, 0.0], [0.0, -1.429956, 23.09771]], "positions": [[1.956516, 5.592731, 18.044535], [-1.931337, 3.079937, 18.041067], [-0.402086, -0.161094, 19.11128], [0.410149, 2.364816, 19.10727], [1.950466, 4.162282, 20.28714], [-1.940267, 1.647071, 20.29472], [-0.381782, 3.451482, 21.404185], [0.397948, 0.923719, 21.403256], [-2.72636, 2.709824, 22.5605], [2.740544, 5.235818, 22.560995], [-0.384909, 8.47991, 0.581681], [0.399058, 5.957305, 0.583243], [1.957478, 2.697595, 1.739874], [-1.944667, 5.219929, 1.739446], [-0.388287, 7.024789, 2.856441], [-4.280948, 4.501511, 2.852797], [-2.743521, 6.303423, 4.033175], [2.756407, 3.779626, 4.029966], [-0.395957, 5.598192, 5.10212], [0.410438, 8.122367, 5.101886], [-0.409081, 6.322378, 16.759683], [0.40962, 3.794121, 16.786301], [1.888768, 5.617174, 15.572526], [2.698531, 2.997038, 15.540218], [-0.409917, 4.877324, 14.438616], [0.43358, 2.417853, 14.426157], [1.928624, 4.152517, 13.221532], [-1.971636, 1.680881, 13.216509], [-0.387553, 3.4377, 12.146403], [0.394219, 5.970394, 12.125937], [1.963195, 2.72428, 10.951124], [2.738373, 5.226861, 10.964074], [-0.396516, 2.000511, 9.831064], [0.398022, 4.517154, 9.848562], [1.937528, 6.320829, 8.666581], [2.756558, 3.800678, 8.659854], [-0.401894, 5.603917, 7.596831], [0.407289, 3.083563, 7.59027], [1.939641, 4.869079, 6.347026], [-1.926547, 7.390715, 6.351313], [-2.7454, 5.598254, 18.042878], [2.765085, 3.066301, 18.039157], [-0.400612, 4.886409, 19.123795], [0.415418, 7.413124, 19.107569], [-2.727502, 4.169243, 20.292255], [-1.936858, 6.688257, 20.288006], [4.299852, 3.450625, 21.41043], [0.399353, 5.970373, 21.40851], [1.957524, 2.712386, 22.561322], [-1.943162, 5.237132, 22.563552], [-0.384975, 3.433826, 0.583852], [0.399561, 0.909731, 0.583301], [1.957561, 7.744474, 1.740055], [2.738012, 5.219345, 1.740817], [-0.388092, 1.978226, 2.853773], [0.401626, 4.501398, 2.854194], [1.938812, 6.303228, 4.033374], [-1.925874, 3.780778, 4.032919], [-0.399721, 0.548994, 5.097939], [0.409029, 3.072951, 5.101931], [-0.394189, 1.29265, 16.846765], [-4.255333, 3.758748, 16.847967], [-2.687613, 5.567043, 15.552391], [-1.928075, 3.059964, 15.517664], [-0.393737, -0.162159, 14.456846], [0.41395, 7.342992, 14.459549], [-2.695987, 4.16728, 13.228849], [-1.948389, 6.674414, 13.250362], [-0.395564, 8.471547, 12.080083], [0.405182, 0.961115, 12.071884], [-2.73667, 2.714207, 10.947853], [-1.943349, 5.234152, 10.957246], [-0.383497, 7.037419, 9.858032], [-4.287109, 4.527551, 9.83469], [-2.745755, 6.316672, 8.660947], [-1.925463, 3.785121, 8.675318], [-0.393875, 0.553802, 7.590524], [0.405015, 8.125805, 7.589001], [-2.74343, 4.869004, 6.352049], [-1.928541, 2.345556, 6.349757]]}}, {"cell": "clean Σ7(0001) twist boundary", "k_mesh": [5, 5, 1], "energy_eV": -494812.4085025816, "stress_GPa": [[0.6578, 0.0154, 0.0758], [0.0154, 0.58, 0.4806], [0.0758, 0.4806, -0.583]], "total_site_moment_bohr_magnetons": 0.0, "start_made_by": "relaxation in the learned potential PET-OMat", "start_angstrom": {"symbols": ["Ru", "Ru", "Ru", "Ru", "Ru", "Ru", "Ru", "Ru", "Ru", "Ru", "Ru", "Ru", "Ru", "Ru", "Ru", "Ru", "Ru", "Ru", "Ru", "Ru", "Ru", "Ru", "Ru", "Ru", "Ru", "Ru", "Ru", "Ru", "Ru", "Ru", "Ru", "Ru", "Ru", "Ru", "Ru", "Ru", "Ru", "Ru", "Ru", "Ru", "Ru", "Ru", "Ru", "Ru", "Ru", "Ru", "Ru", "Ru", "Ru", "Ru", "Ru", "Ru", "Ru", "Ru", "Ru", "Ru", "Ru", "Ru", "Ru", "Ru", "Ru", "Ru", "Ru", "Ru", "Ru", "Ru", "Ru", "Ru", "Ru", "Ru", "Ru", "Ru", "Ru", "Ru", "Ru", "Ru", "Ru", "Ru", "Ru", "Ru", "Ru", "Ru", "Ru", "Ru"], "cell": [[6.75925, 2.341473, 0.0], [1.35185, 7.024419, 0.0], [0.225308, 2.809767, 25.827049]], "positions": [[0.902868, 3.211576, 22.634739], [6.273424, 4.771866, 20.570507], [2.272997, 5.568204, 22.641307], [0.995891, 4.755861, 20.528429], [3.634771, 7.895809, 22.659712], [2.262351, 7.191777, 20.583], [4.953037, 10.230827, 22.644286], [3.587868, 9.466134, 20.482817], [4.951775, 5.563034, 22.679891], [3.578474, 4.743721, 20.551294], [6.321469, 7.865378, 22.657082], [4.992962, 7.099325, 20.512741], [7.659033, 10.244788, 22.645814], [6.302421, 9.418321, 20.603267], [0.686711, 0.401295, 1.081702], [7.665914, 11.79725, 24.779835], [2.037118, 2.747386, 1.080806], [0.915997, 4.772589, 24.774962], [3.38613, 5.085299, 1.077103], [2.259016, 7.119687, 24.779676], [4.741876, 7.427949, 1.081066], [3.609691, 9.457248, 24.762253], [4.742724, 2.742212, 1.099537], [3.611227, 4.769961, 24.778631], [6.094287, 5.078427, 1.082655], [4.96678, 7.113478, 24.78574], [7.437415, 7.425723, 1.085965], [6.316775, 9.451075, 24.780367], [2.073836, 7.429092, 5.292091], [7.447708, 8.988986, 3.225661], [2.058842, 2.777042, 5.256673], [0.695641, 1.953935, 3.215358], [3.355308, 5.101786, 5.345286], [2.030174, 4.332796, 3.208727], [4.771797, 7.448068, 5.310386], [3.399852, 6.637977, 3.18046], [4.764372, 2.740607, 5.386003], [3.401707, 1.964692, 3.215275], [6.095573, 5.000514, 5.281654], [4.718445, 4.304192, 3.206577], [7.356886, 7.44464, 5.325313], [6.078654, 6.628881, 3.219114], [1.527866, 5.028132, 16.110754], [6.664718, 7.181141, 18.223745], [4.035603, 4.066397, 16.116173], [2.498455, 3.848061, 18.25843], [7.931295, 10.066205, 16.132493], [6.378504, 9.893301, 18.171444], [3.668701, 6.715937, 16.137154], [2.118374, 6.446765, 18.192878], [6.184978, 5.710265, 16.138042], [4.672639, 5.524188, 18.300774], [3.288831, 9.412189, 16.096887], [0.430285, 2.116533, 18.216664], [5.777623, 8.407314, 16.131516], [4.251338, 8.155354, 18.227038], [1.547048, 5.052375, 11.862162], [6.749485, 7.171768, 13.999498], [4.0543, 4.053639, 11.860983], [2.508498, 3.827598, 13.985798], [7.913766, 10.072383, 11.869683], [6.371462, 9.851587, 13.999765], [3.662779, 6.722991, 11.852136], [2.12053, 6.497933, 13.99763], [6.176185, 5.726581, 11.863688], [4.634583, 5.501326, 14.008517], [1.924368, 2.37216, 11.861516], [0.383234, 2.151433, 13.992624], [5.788143, 8.395804, 11.874574], [4.242523, 8.169536, 14.001038], [1.635983, 5.043784, 7.643166], [6.769664, 7.19568, 9.746989], [4.04586, 4.058929, 7.639888], [2.518893, 3.815795, 9.731402], [7.87046, 10.105978, 7.635613], [5.010824, 2.811502, 9.765272], [3.630803, 6.701983, 7.554616], [2.112703, 6.516207, 9.725546], [6.170389, 5.782035, 7.66414], [4.627182, 5.50647, 9.725727], [1.912656, 2.330351, 7.690208], [0.361871, 2.15711, 9.729363], [5.796156, 8.373907, 7.608014], [4.259148, 8.157594, 9.742872]]}, "relaxed_by_dft_angstrom": {"symbols": ["Ru", "Ru", "Ru", "Ru", "Ru", "Ru", "Ru", "Ru", "Ru", "Ru", "Ru", "Ru", "Ru", "Ru", "Ru", "Ru", "Ru", "Ru", "Ru", "Ru", "Ru", "Ru", "Ru", "Ru", "Ru", "Ru", "Ru", "Ru", "Ru", "Ru", "Ru", "Ru", "Ru", "Ru", "Ru", "Ru", "Ru", "Ru", "Ru", "Ru", "Ru", "Ru", "Ru", "Ru", "Ru", "Ru", "Ru", "Ru", "Ru", "Ru", "Ru", "Ru", "Ru", "Ru", "Ru", "Ru", "Ru", "Ru", "Ru", "Ru", "Ru", "Ru", "Ru", "Ru", "Ru", "Ru", "Ru", "Ru", "Ru", "Ru", "Ru", "Ru", "Ru", "Ru", "Ru", "Ru", "Ru", "Ru", "Ru", "Ru", "Ru", "Ru", "Ru", "Ru"], "cell": [[6.75925, 2.341473, 0.0], [1.35185, 7.024419, 0.0], [0.225308, 2.809767, 25.827049]], "positions": [[0.908792, 3.205476, 22.630252], [6.289533, 4.764894, 20.567296], [2.272858, 5.557547, 22.635755], [0.986373, 4.737231, 20.539075], [3.629604, 7.889319, 22.662644], [2.272736, 7.161603, 20.574546], [4.957556, 10.221301, 22.638516], [3.597254, 9.46409, 20.501941], [4.958827, 5.553173, 22.67764], [3.583399, 4.739599, 20.54551], [6.322589, 7.866634, 22.65319], [4.987436, 7.086538, 20.51908], [7.662405, 10.235023, 22.640287], [6.300674, 9.409823, 20.586335], [0.688528, 0.401273, 1.095444], [7.66629, 11.79822, 24.766783], [2.039298, 2.750667, 1.087625], [0.918363, 4.769259, 24.771678], [3.388663, 5.08893, 1.098839], [2.262864, 7.117142, 24.771539], [4.740085, 7.43395, 1.097937], [3.609862, 9.453592, 24.751876], [4.745325, 2.746498, 1.110454], [3.615456, 4.765013, 24.762643], [6.093595, 5.081548, 1.091955], [4.967098, 7.110065, 24.763826], [7.437149, 7.429977, 1.088748], [6.317033, 9.448626, 24.774463], [2.062757, 7.436791, 5.297872], [7.445714, 8.995305, 3.231039], [2.064392, 2.788939, 5.275507], [0.695929, 1.963811, 3.220875], [3.366294, 5.114991, 5.339251], [2.032436, 4.332841, 3.21257], [4.76922, 7.453279, 5.315918], [3.395908, 6.647746, 3.182224], [4.759841, 2.743291, 5.36512], [3.399234, 1.97564, 3.221279], [6.088373, 5.031912, 5.288662], [4.727035, 4.310366, 3.203161], [7.369325, 7.462649, 5.316503], [6.082201, 6.64078, 3.224191], [1.530126, 5.043136, 16.115482], [6.673588, 7.184978, 18.225622], [4.039669, 4.070057, 16.118487], [2.489797, 3.851593, 18.252466], [7.925754, 10.073951, 16.134712], [6.375124, 9.906801, 18.189666], [3.66809, 6.725406, 16.140739], [2.125283, 6.468551, 18.201953], [6.18271, 5.722132, 16.143165], [4.661313, 5.544233, 18.273199], [3.285354, 9.416169, 16.100107], [0.416734, 2.141605, 18.21412], [5.780229, 8.416187, 16.133762], [4.257736, 8.169572, 18.232619], [1.549224, 5.049625, 11.85374], [6.744457, 7.173854, 14.006943], [4.054473, 4.050647, 11.844917], [2.507241, 3.82872, 14.003605], [7.910844, 10.067573, 11.860994], [6.368734, 9.854477, 14.011397], [3.661501, 6.720672, 11.840802], [2.120823, 6.497823, 14.005657], [6.172593, 5.725614, 11.855891], [4.633011, 5.502563, 14.019895], [1.923936, 2.368489, 11.849815], [0.383732, 2.155296, 13.99988], [5.786143, 8.393932, 11.855855], [4.23963, 8.171379, 14.016644], [1.622238, 5.03875, 7.640122], [6.764555, 7.179211, 9.741753], [4.036976, 4.044691, 7.632622], [2.513121, 3.805672, 9.728886], [7.878681, 10.081303, 7.640669], [5.010843, 2.807336, 9.762901], [3.637635, 6.68282, 7.584277], [2.112224, 6.502581, 9.719521], [6.159208, 5.759993, 7.656279], [4.624528, 5.495915, 9.721134], [1.912095, 2.314523, 7.671173], [0.364678, 2.149043, 9.725783], [5.803502, 8.370088, 7.613211], [4.252063, 8.153317, 9.739669]]}}, {"cell": "Σ7(0001) twist boundary with one Sn", "site": "in place of one Ru, with the grains slid, 10 neighbours at 2.55–2.83 Å and the next at 3.11", "energy_from_the_grain_eV": -0.806, "k_mesh": [5, 5, 1], "energy_eV": -494960.40595175984, "stress_GPa": [[-0.8841, -0.0307, 0.5008], [-0.0307, -0.9153, 0.084], [0.5008, 0.084, -2.6521]], "total_site_moment_bohr_magnetons": 0.0, "start_made_by": "relaxation in the learned potential PET-OMat", "start_angstrom": {"symbols": ["Ru", "Ru", "Ru", "Ru", "Ru", "Ru", "Ru", "Ru", "Ru", "Sn", "Ru", "Ru", "Ru", "Ru", "Ru", "Ru", "Ru", "Ru", "Ru", "Ru", "Ru", "Ru", "Ru", "Ru", "Ru", "Ru", "Ru", "Ru", "Ru", "Ru", "Ru", "Ru", "Ru", "Ru", "Ru", "Ru", "Ru", "Ru", "Ru", "Ru", "Ru", "Ru", "Ru", "Ru", "Ru", "Ru", "Ru", "Ru", "Ru", "Ru", "Ru", "Ru", "Ru", "Ru", "Ru", "Ru", "Ru", "Ru", "Ru", "Ru", "Ru", "Ru", "Ru", "Ru", "Ru", "Ru", "Ru", "Ru", "Ru", "Ru", "Ru", "Ru", "Ru", "Ru", "Ru", "Ru", "Ru", "Ru", "Ru", "Ru", "Ru", "Ru", "Ru", "Ru"], "cell": [[6.75925, 2.341473, 0.0], [1.35185, 7.024419, 0.0], [0.225308, 2.809767, 25.827049]], "positions": [[1.162146, 3.572745, 22.645622], [6.587648, 5.194993, 20.510733], [2.460388, 5.946475, 22.750158], [1.019261, 5.101547, 20.534106], [3.829603, 8.230276, 22.702921], [2.455213, 7.551394, 20.49026], [5.203673, 10.55843, 22.714245], [3.819103, 9.736957, 20.583879], [5.228302, 5.9434, 22.721556], [3.761103, 5.158672, 20.536259], [6.560863, 8.269218, 22.676067], [5.254918, 7.548984, 20.530941], [7.914857, 10.62321, 22.691634], [6.613292, 9.77803, 20.589529], [0.924755, 0.776561, 1.111591], [7.91111, 12.178418, 24.791457], [2.275226, 3.122302, 1.128592], [1.140172, 5.13454, 24.808869], [3.627386, 5.452024, 1.13341], [2.492208, 7.495257, 24.81464], [4.967588, 7.805086, 1.124426], [3.842564, 9.81366, 24.802238], [4.972706, 3.11849, 1.121303], [3.850426, 5.137225, 24.779879], [6.3299, 5.463588, 1.119509], [5.203176, 7.491183, 24.794929], [7.671685, 7.808429, 1.108454], [6.555651, 9.826398, 24.816072], [2.282817, 7.803689, 5.363025], [7.685534, 9.379749, 3.209029], [2.296444, 3.173906, 5.418632], [0.939016, 2.333421, 3.229537], [3.655977, 5.381598, 5.317642], [2.258999, 4.685941, 3.24696], [4.915239, 7.796685, 5.301366], [3.597032, 7.011072, 3.220382], [4.951707, 3.123787, 5.306474], [3.610757, 2.349429, 3.249026], [6.366154, 5.507032, 5.280375], [4.995276, 4.673662, 3.23534], [7.645988, 7.861913, 5.309213], [6.322102, 7.048638, 3.245038], [1.296283, 4.706478, 16.090067], [6.547293, 6.790043, 18.263], [3.820513, 3.673317, 16.103506], [2.266289, 3.507588, 18.17128], [7.674238, 9.688915, 16.125909], [6.078831, 9.462904, 18.188349], [3.437677, 6.370915, 16.111906], [1.919685, 6.191696, 18.232802], [5.983178, 5.368415, 16.075047], [4.461003, 5.135492, 18.064185], [3.048498, 9.041159, 16.130616], [0.168628, 1.742908, 18.215972], [5.5638, 8.008874, 16.097305], [3.970934, 7.815393, 18.245253], [1.319242, 4.675806, 11.845665], [6.525432, 6.801702, 13.977807], [3.826934, 3.67373, 11.851961], [2.277126, 3.454914, 14.001814], [7.687427, 9.687752, 11.836766], [6.138559, 9.47311, 13.99586], [3.438016, 6.357361, 11.841763], [1.89704, 6.131702, 13.995442], [5.943702, 5.344502, 11.848521], [4.40537, 5.126055, 13.992088], [1.698038, 1.994509, 11.846658], [0.159408, 1.772594, 13.997195], [5.565531, 8.02207, 11.836434], [4.012459, 7.806305, 14.007923], [1.309869, 4.632115, 7.658834], [6.534902, 6.772555, 9.725562], [3.798988, 3.687072, 7.598908], [2.28759, 3.43007, 9.761968], [7.711715, 9.648562, 7.581163], [4.789852, 2.4677, 9.742438], [3.41807, 6.416859, 7.648115], [1.896061, 6.110021, 9.715107], [5.904927, 5.304253, 7.686158], [4.373232, 5.114945, 9.738203], [1.67851, 1.949746, 7.623108], [0.157119, 1.758079, 9.726433], [5.654553, 8.033572, 7.67615], [4.026684, 7.811472, 9.723269]]}, "relaxed_by_dft_angstrom": {"symbols": ["Ru", "Ru", "Ru", "Ru", "Ru", "Ru", "Ru", "Ru", "Ru", "Sn", "Ru", "Ru", "Ru", "Ru", "Ru", "Ru", "Ru", "Ru", "Ru", "Ru", "Ru", "Ru", "Ru", "Ru", "Ru", "Ru", "Ru", "Ru", "Ru", "Ru", "Ru", "Ru", "Ru", "Ru", "Ru", "Ru", "Ru", "Ru", "Ru", "Ru", "Ru", "Ru", "Ru", "Ru", "Ru", "Ru", "Ru", "Ru", "Ru", "Ru", "Ru", "Ru", "Ru", "Ru", "Ru", "Ru", "Ru", "Ru", "Ru", "Ru", "Ru", "Ru", "Ru", "Ru", "Ru", "Ru", "Ru", "Ru", "Ru", "Ru", "Ru", "Ru", "Ru", "Ru", "Ru", "Ru", "Ru", "Ru", "Ru", "Ru", "Ru", "Ru", "Ru", "Ru"], "cell": [[6.75925, 2.341473, 0.0], [1.35185, 7.024419, 0.0], [0.225308, 2.809767, 25.827049]], "positions": [[1.138728, 3.584396, 22.650523], [6.572562, 5.191959, 20.521013], [2.452579, 5.95778, 22.750026], [1.00828, 5.125687, 20.531293], [3.822446, 8.242461, 22.69314], [2.42579, 7.583263, 20.505401], [5.186797, 10.580809, 22.718421], [3.781483, 9.751859, 20.567353], [5.207093, 5.954964, 22.725084], [3.745941, 5.171841, 20.536748], [6.54421, 8.276617, 22.674034], [5.24415, 7.55571, 20.519656], [7.89617, 10.632192, 22.684561], [6.578382, 9.796194, 20.600386], [0.919107, 0.781633, 1.106978], [7.904665, 12.179904, 24.793601], [2.269273, 3.128946, 1.133184], [1.1255, 5.141239, 24.799966], [3.620934, 5.45335, 1.114335], [2.475358, 7.503926, 24.805846], [4.963255, 7.802407, 1.112188], [3.834063, 9.818446, 24.802239], [4.969335, 3.119998, 1.123391], [3.837964, 5.149377, 24.784255], [6.327622, 5.464637, 1.11849], [5.194563, 7.506079, 24.805325], [7.675612, 7.811635, 1.11456], [6.554639, 9.834555, 24.823519], [2.292719, 7.796314, 5.346933], [7.687409, 9.37461, 3.205479], [2.30383, 3.160374, 5.384516], [0.935705, 2.332239, 3.22615], [3.641727, 5.385846, 5.325265], [2.265052, 4.690171, 3.245108], [4.928866, 7.809293, 5.303982], [3.609519, 7.009477, 3.224837], [4.963043, 3.130875, 5.335883], [3.616692, 2.344795, 3.238373], [6.38041, 5.4791, 5.286379], [4.989911, 4.676175, 3.245766], [7.660775, 7.83964, 5.318256], [6.325116, 7.038905, 3.247391], [1.307521, 4.683411, 16.096752], [6.555815, 6.781112, 18.254636], [3.833891, 3.662198, 16.106328], [2.293595, 3.489721, 18.190405], [7.696336, 9.676801, 16.124233], [6.117656, 9.445856, 18.181328], [3.451521, 6.358176, 16.115545], [1.923784, 6.167597, 18.226629], [5.992876, 5.349528, 16.073583], [4.484568, 5.113157, 18.097028], [3.065002, 9.037009, 16.130171], [0.2065, 1.722981, 18.216939], [5.573754, 7.997517, 16.09999], [3.97555, 7.800298, 18.222334], [1.321431, 4.672784, 11.841812], [6.540404, 6.794809, 13.982223], [3.828092, 3.670671, 11.856612], [2.2867, 3.452633, 13.995576], [7.692503, 9.686111, 11.838197], [6.147793, 9.463217, 13.993628], [3.439135, 6.355453, 11.847045], [1.905904, 6.123917, 14.002396], [5.946763, 5.340577, 11.846675], [4.417528, 5.120426, 13.988098], [1.698489, 1.993708, 11.843585], [0.168219, 1.762282, 13.996896], [5.569815, 8.021068, 11.846862], [4.021481, 7.798671, 13.999477], [1.315139, 4.641264, 7.654264], [6.53128, 6.782226, 9.729186], [3.800013, 3.689801, 7.612185], [2.287028, 3.43808, 9.759904], [7.706604, 9.67677, 7.59943], [4.787705, 2.459997, 9.740101], [3.397463, 6.417364, 7.629582], [1.892419, 6.117897, 9.716371], [5.909647, 5.312953, 7.672646], [4.380369, 5.119748, 9.736999], [1.683008, 1.961031, 7.637097], [0.147417, 1.763529, 9.725302], [5.624352, 8.033713, 7.66145], [4.028825, 7.805505, 9.7225]]}}], "run_times": ["r²SCAN lattice constants in the DFT code (2 atoms): 54 s on 16 vCPUs (Intel Xeon).", "r²SCAN equation of state in the DFT code (2 atoms): 19 s on 16 vCPUs (AMD EPYC).", "vibrations with the learned potential PET-OMat (96 atoms): 56 s on 16 vCPUs (AMD EPYC).", "search for sites, and vibrations, with the learned potential PET-OMat, 4 runs (80 to 96 atoms): 106 to 270 s each on 16 vCPUs (AMD EPYC).", "r²SCAN relaxation, 11 runs (80 to 96 atoms): 39 to 662 s each on 16 vCPUs (AMD EPYC, Intel Xeon).", "search for the boundary's structure with the learned potential PET-OMat, 3 runs (80 to 88 atoms): 65 to 67 s each on 16 vCPUs (AMD EPYC)."]}